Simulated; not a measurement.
{"material": "Sc in Cu at 850 K", "family": "solutes at the grain boundaries of a chip's metals", "design": {"metal": "Cu", "solute": "Sc", "kelvin": 850}, "subject": "A solute's segregation to high-angle grain boundaries of a metal", "method": "The DFT code: r²SCAN with PAW at 420 eV and Gaussian smearing of 0.2 eV, extrapolated to none, with spin where the host is Ni, and a starting spin on solutes that may keep one. One solute lies in a cube of 108 atoms, or at one of three high-angle boundaries in a periodic bicrystal of 88 to 100. The learned potential PET-OMat (or PET-MAD, for O and F in Ni) picks up to four sites at each, and DFT relaxes them. The boundaries' widths, the harmonic vibrations and the thermal expansion come from such a potential. White and Coghlan's isotherm combines the sites. Each energy is corrected, from DFT's stress, for the strain that the cell would release if the grain could swell or the boundary widen. The boundary's stiffness is the potential's.", "check_against_measurements": {"summary": "Fourteen pairs, eleven in Cu or Ni and one each in Al, Pt and Nb, were compared with tracer diffusion, Auger spectra, microanalysis and boundary energies (among them Divinski and co-workers' on Ag, Bi, Ge and Ni in Cu), whose methods can differ by 0.3 eV, and by 0.9 for Fe in Cu. The change between two solutes, which was tested only in Cu and Ni, was 0.28 eV off, against 0.46 for predicting no change (in Cu alone, 0.27 against 0.34), with 17 of 18 large changes in the right direction, and our values were on average 0.2 eV too strong, and up to 0.5, or 0.7 for Co in Nb, a metal that isn't offered because one of our boundaries in it is unsound. The measured values were about 0.6 of ours, so the error grows with the strength, and none stronger than −1.1 eV was checked outside Fe. In Fe, which isn't offered, ten pairs did worse than predicting no change (0.55 against 0.35). Six more pairs, whose measurements are probably only bounds, came out 0.2 to 0.7 eV stronger than those, and nothing checks a solute in Ag, the deepest site or the added volume. The clean boundaries' energies, which the reports print, failed a check against hot metals (0.92 J/m² in Cu, against 0.63).", "properties": {"free energy of segregation to the boundaries": {"bar": "missed, with an error in a change of 0.28 eV on the fourteen pairs that we picked after seeing the measurements and before calculating, which is just at the bar and beats the 0.46 of predicting no change, and of 0.47 eV, with 12 of 18 large changes in the right direction, under the rules as first written, where predicting no change gives 0.39", "least_change_taken_as_resolved": "0.55 eV"}}, "failed": {"a clean boundary's energy": "an error in a change of 0.60 in the logarithm, against a bar of 0.30 and 0.50 for predicting no change"}}, "limits": "Three ordered boundaries stand for a polycrystal's. The sites fill independently, so solutes neither attract nor repel one another, beyond their own images 7 to 10 Å away. Whether the solute would dissolve or precipitate isn't tested. A site is set aside if the boundary rebuilds around it and stays so without the solute. In the small cell one grain can slide about 1 Å towards a solute. Such sites are kept, and their number is rough. A solute with no preference comes out near −0.05 eV, since the sites that are counted can make several monolayers. A solute with spin starts from one state in each cell, and no lower one is sought. In test cells of non-magnetic metals, of which only Cu's had a grain boundary, other starts lowered none by more than 0.13 eV, except Co in Au (0.7 eV).", "values": [{"property": "volume that one dissolved atom adds", "value": 9.337, "unit": "Å³"}, {"property": "free energy of segregation to the boundaries", "value": -0.798, "unit": "eV"}, {"property": "segregation energy at the deepest site that was calculated", "value": -0.983, "unit": "eV"}], "free_energy_of_segregation_eV_by_kelvin": {"400": -0.869, "500": -0.848, "600": -0.83, "700": -0.814, "800": -0.803, "900": -0.794}, "report": "Cu is fcc here, with a = 3.577 Å and a bulk modulus of 163 GPa.\nIn the grain, Sc (in place of one Cu, 12 neighbours at 2.62 Å and the next at 3.56) changes the volume by +9.34 Å³, or +82% of one Cu atom's. The learned potential PET-OMat relaxed that cell, and r²SCAN relaxed it further.\nThe energy to move one Sc from the grain to each site, without vibrations, so that a negative one attracts it. The learned potential PET-OMat picked and first relaxed these sites, and r²SCAN in the DFT code relaxed them further wherever its forces asked for that. A site's number names a place in that clean boundary, and is the same for every solute in this metal. Its count can take in other sites that are nearly alike.\n  Σ5(210) tilt, clean 1.04 J/m² at 0 K:\n    -0.98 eV, counted as 14.0 sites/nm² (in place of one Cu, 0.5 Å from site 2, 15 neighbours at 2.57–3.05 Å and the next at 3.60)\n    -0.92 eV, counted as 7.0 sites/nm² (in place of one Cu, 0.0 Å from site 3, 12 neighbours at 2.69–2.79 Å and the next at 3.44)\n  Σ9(221) tilt, clean 0.86 J/m² at 0 K:\n    -0.65 eV, counted as 5.2 sites/nm² (in place of one Cu, 0.5 Å from site 3, with like sites only 2.53 Å apart, 15 neighbours at 2.45–3.29 Å and the next at 3.56)\n    -0.63 eV, counted as 5.2 sites/nm² (in place of one Cu, 0.4 Å from site 4, with like sites only 2.53 Å apart, 15 neighbours at 2.46–3.29 Å and the next at 3.54)\n    -0.35 eV, counted as 5.2 sites/nm² (in place of one Cu, 0.4 Å from site 9, with like sites only 2.53 Å apart, 13 neighbours at 2.60–2.98 Å and the next at 3.35), with an unstable mode in the potential\n    Sites set aside, since the metal stayed rebuilt in the potential once the solute was gone: 1.\n  Σ5(100) twist, clean 0.87 J/m² at 0 K:\n    -0.79 eV, counted as 6.3 sites/nm² (in place of one Cu, 0.2 Å from site 4, 12 neighbours at 2.70–2.72 Å and the next at 3.43)\n    -0.73 eV, counted as 6.3 sites/nm² (in place of one Cu, 0.0 Å from site 2, 12 neighbours at 2.69–2.74 Å and the next at 3.43)\n    -0.18 eV, counted as 25.0 sites/nm² (in place of one Cu, 0.1 Å from site 3, with like sites only 2.49 Å apart, 12 neighbours at 2.57–2.71 Å and the next at 3.44)\n    Sites set aside, since the metal stayed rebuilt in the potential once the solute was gone: 1.\nTo the three boundaries together, at 850 K and a quarter of a monolayer, the free energy of segregation is -0.80 eV. It would be -0.86 without the vibrations and thermal expansion, which are the learned potential's, on the structures that it relaxed.", "cells": [{"cell": "clean grain", "dft_version": "0.2.0", "k_mesh": [6, 6, 6], "energy_eV": -716173.368090774, "stress_GPa": [[-0.0239, 0.0, -0.0], [0.0, -0.0239, -0.0], [-0.0, -0.0, -0.0239]], "total_site_moment_bohr_magnetons": 0.0, "start_made_by": "the ideal lattice", "start_angstrom": {"symbols": ["Cu", "Cu", "Cu", "Cu", "Cu", "Cu", "Cu", "Cu", "Cu", "Cu", "Cu", "Cu", "Cu", "Cu", "Cu", "Cu", "Cu", "Cu", "Cu", "Cu", "Cu", "Cu", "Cu", "Cu", "Cu", "Cu", "Cu", "Cu", "Cu", "Cu", "Cu", "Cu", "Cu", "Cu", "Cu", "Cu", "Cu", "Cu", "Cu", "Cu", "Cu", "Cu", "Cu", "Cu", "Cu", "Cu", "Cu", "Cu", "Cu", "Cu", "Cu", "Cu", "Cu", "Cu", "Cu", "Cu", "Cu", "Cu", "Cu", "Cu", "Cu", "Cu", "Cu", "Cu", "Cu", "Cu", "Cu", "Cu", "Cu", "Cu", "Cu", "Cu", "Cu", "Cu", "Cu", "Cu", "Cu", "Cu", "Cu", "Cu", "Cu", "Cu", "Cu", "Cu", "Cu", "Cu", "Cu", "Cu", "Cu", "Cu", "Cu", "Cu", "Cu", "Cu", "Cu", "Cu", "Cu", "Cu", "Cu", "Cu", "Cu", "Cu", "Cu", "Cu", "Cu", "Cu", "Cu", "Cu"], "cell": [[10.7304, 0.0, 0.0], [0.0, 10.7304, 0.0], [0.0, 0.0, 10.7304]], "positions": [[0.0, 0.0, 0.0], [0.0, 1.7884, 1.7884], [1.7884, 0.0, 1.7884], [1.7884, 1.7884, 0.0], [0.0, 0.0, 3.5768], [0.0, 1.7884, 5.3652], [1.7884, 0.0, 5.3652], [1.7884, 1.7884, 3.5768], [0.0, 0.0, 7.1536], [0.0, 1.7884, 8.942], [1.7884, 0.0, 8.942], [1.7884, 1.7884, 7.1536], [0.0, 3.5768, 0.0], [0.0, 5.3652, 1.7884], [1.7884, 3.5768, 1.7884], [1.7884, 5.3652, 0.0], [0.0, 3.5768, 3.5768], [0.0, 5.3652, 5.3652], [1.7884, 3.5768, 5.3652], [1.7884, 5.3652, 3.5768], [0.0, 3.5768, 7.1536], [0.0, 5.3652, 8.942], [1.7884, 3.5768, 8.942], [1.7884, 5.3652, 7.1536], [0.0, 7.1536, 0.0], [0.0, 8.942, 1.7884], [1.7884, 7.1536, 1.7884], [1.7884, 8.942, 0.0], [0.0, 7.1536, 3.5768], [0.0, 8.942, 5.3652], [1.7884, 7.1536, 5.3652], [1.7884, 8.942, 3.5768], [0.0, 7.1536, 7.1536], [0.0, 8.942, 8.942], [1.7884, 7.1536, 8.942], [1.7884, 8.942, 7.1536], [3.5768, 0.0, 0.0], [3.5768, 1.7884, 1.7884], [5.3652, 0.0, 1.7884], [5.3652, 1.7884, 0.0], [3.5768, 0.0, 3.5768], [3.5768, 1.7884, 5.3652], [5.3652, 0.0, 5.3652], [5.3652, 1.7884, 3.5768], [3.5768, 0.0, 7.1536], [3.5768, 1.7884, 8.942], [5.3652, 0.0, 8.942], [5.3652, 1.7884, 7.1536], [3.5768, 3.5768, 0.0], [3.5768, 5.3652, 1.7884], [5.3652, 3.5768, 1.7884], [5.3652, 5.3652, 0.0], [3.5768, 3.5768, 3.5768], [3.5768, 5.3652, 5.3652], [5.3652, 3.5768, 5.3652], [5.3652, 5.3652, 3.5768], [3.5768, 3.5768, 7.1536], [3.5768, 5.3652, 8.942], [5.3652, 3.5768, 8.942], [5.3652, 5.3652, 7.1536], [3.5768, 7.1536, 0.0], [3.5768, 8.942, 1.7884], [5.3652, 7.1536, 1.7884], [5.3652, 8.942, 0.0], [3.5768, 7.1536, 3.5768], [3.5768, 8.942, 5.3652], [5.3652, 7.1536, 5.3652], [5.3652, 8.942, 3.5768], [3.5768, 7.1536, 7.1536], [3.5768, 8.942, 8.942], [5.3652, 7.1536, 8.942], [5.3652, 8.942, 7.1536], [7.1536, 0.0, 0.0], [7.1536, 1.7884, 1.7884], [8.942, 0.0, 1.7884], [8.942, 1.7884, 0.0], [7.1536, 0.0, 3.5768], [7.1536, 1.7884, 5.3652], [8.942, 0.0, 5.3652], [8.942, 1.7884, 3.5768], [7.1536, 0.0, 7.1536], [7.1536, 1.7884, 8.942], [8.942, 0.0, 8.942], [8.942, 1.7884, 7.1536], [7.1536, 3.5768, 0.0], [7.1536, 5.3652, 1.7884], [8.942, 3.5768, 1.7884], [8.942, 5.3652, 0.0], [7.1536, 3.5768, 3.5768], [7.1536, 5.3652, 5.3652], [8.942, 3.5768, 5.3652], [8.942, 5.3652, 3.5768], [7.1536, 3.5768, 7.1536], [7.1536, 5.3652, 8.942], [8.942, 3.5768, 8.942], [8.942, 5.3652, 7.1536], [7.1536, 7.1536, 0.0], [7.1536, 8.942, 1.7884], [8.942, 7.1536, 1.7884], [8.942, 8.942, 0.0], [7.1536, 7.1536, 3.5768], [7.1536, 8.942, 5.3652], [8.942, 7.1536, 5.3652], [8.942, 8.942, 3.5768], [7.1536, 7.1536, 7.1536], [7.1536, 8.942, 8.942], [8.942, 7.1536, 8.942], [8.942, 8.942, 7.1536]]}, "relaxed_by_dft_angstrom": {"symbols": ["Cu", "Cu", "Cu", "Cu", "Cu", "Cu", "Cu", "Cu", "Cu", "Cu", "Cu", "Cu", "Cu", "Cu", "Cu", "Cu", "Cu", "Cu", "Cu", "Cu", "Cu", "Cu", "Cu", "Cu", "Cu", "Cu", "Cu", "Cu", "Cu", "Cu", "Cu", "Cu", "Cu", "Cu", "Cu", "Cu", "Cu", "Cu", "Cu", "Cu", "Cu", "Cu", "Cu", "Cu", "Cu", "Cu", "Cu", "Cu", "Cu", "Cu", "Cu", "Cu", "Cu", "Cu", "Cu", "Cu", "Cu", "Cu", "Cu", "Cu", "Cu", "Cu", "Cu", "Cu", "Cu", "Cu", "Cu", "Cu", "Cu", "Cu", "Cu", "Cu", "Cu", "Cu", "Cu", "Cu", "Cu", "Cu", "Cu", "Cu", "Cu", "Cu", "Cu", "Cu", "Cu", "Cu", "Cu", "Cu", "Cu", "Cu", "Cu", "Cu", "Cu", "Cu", "Cu", "Cu", "Cu", "Cu", "Cu", "Cu", "Cu", "Cu", "Cu", "Cu", "Cu", "Cu", "Cu", "Cu"], "cell": [[10.7304, 0.0, 0.0], [0.0, 10.7304, 0.0], [0.0, 0.0, 10.7304]], "positions": [[-0.0, -0.0, -0.0], [-0.0, 1.7884, 1.7884], [1.7884, -0.0, 1.7884], [1.7884, 1.7884, -0.0], [-0.0, -0.0, 3.5768], [-0.0, 1.7884, 5.3652], [1.7884, -0.0, 5.3652], [1.7884, 1.7884, 3.5768], [-0.0, -0.0, 7.1536], [-0.0, 1.7884, 8.942], [1.7884, -0.0, 8.942], [1.7884, 1.7884, 7.1536], [-0.0, 3.5768, -0.0], [-0.0, 5.3652, 1.7884], [1.7884, 3.5768, 1.7884], [1.7884, 5.3652, -0.0], [-0.0, 3.5768, 3.5768], [-0.0, 5.3652, 5.3652], [1.7884, 3.5768, 5.3652], [1.7884, 5.3652, 3.5768], [-0.0, 3.5768, 7.1536], [-0.0, 5.3652, 8.942], [1.7884, 3.5768, 8.942], [1.7884, 5.3652, 7.1536], [-0.0, 7.1536, -0.0], [-0.0, 8.942, 1.7884], [1.7884, 7.1536, 1.7884], [1.7884, 8.942, -0.0], [-0.0, 7.1536, 3.5768], [-0.0, 8.942, 5.3652], [1.7884, 7.1536, 5.3652], [1.7884, 8.942, 3.5768], [-0.0, 7.1536, 7.1536], [-0.0, 8.942, 8.942], [1.7884, 7.1536, 8.942], [1.7884, 8.942, 7.1536], [3.5768, -0.0, -0.0], [3.5768, 1.7884, 1.7884], [5.3652, -0.0, 1.7884], [5.3652, 1.7884, -0.0], [3.5768, -0.0, 3.5768], [3.5768, 1.7884, 5.3652], [5.3652, -0.0, 5.3652], [5.3652, 1.7884, 3.5768], [3.5768, -0.0, 7.1536], [3.5768, 1.7884, 8.942], [5.3652, -0.0, 8.942], [5.3652, 1.7884, 7.1536], [3.5768, 3.5768, -0.0], [3.5768, 5.3652, 1.7884], [5.3652, 3.5768, 1.7884], [5.3652, 5.3652, -0.0], [3.5768, 3.5768, 3.5768], [3.5768, 5.3652, 5.3652], [5.3652, 3.5768, 5.3652], [5.3652, 5.3652, 3.5768], [3.5768, 3.5768, 7.1536], [3.5768, 5.3652, 8.942], [5.3652, 3.5768, 8.942], [5.3652, 5.3652, 7.1536], [3.5768, 7.1536, -0.0], [3.5768, 8.942, 1.7884], [5.3652, 7.1536, 1.7884], [5.3652, 8.942, -0.0], [3.5768, 7.1536, 3.5768], [3.5768, 8.942, 5.3652], [5.3652, 7.1536, 5.3652], [5.3652, 8.942, 3.5768], [3.5768, 7.1536, 7.1536], [3.5768, 8.942, 8.942], [5.3652, 7.1536, 8.942], [5.3652, 8.942, 7.1536], [7.1536, -0.0, -0.0], [7.1536, 1.7884, 1.7884], [8.942, -0.0, 1.7884], [8.942, 1.7884, -0.0], [7.1536, -0.0, 3.5768], [7.1536, 1.7884, 5.3652], [8.942, -0.0, 5.3652], [8.942, 1.7884, 3.5768], [7.1536, -0.0, 7.1536], [7.1536, 1.7884, 8.942], [8.942, -0.0, 8.942], [8.942, 1.7884, 7.1536], [7.1536, 3.5768, -0.0], [7.1536, 5.3652, 1.7884], [8.942, 3.5768, 1.7884], [8.942, 5.3652, -0.0], [7.1536, 3.5768, 3.5768], [7.1536, 5.3652, 5.3652], [8.942, 3.5768, 5.3652], [8.942, 5.3652, 3.5768], [7.1536, 3.5768, 7.1536], [7.1536, 5.3652, 8.942], [8.942, 3.5768, 8.942], [8.942, 5.3652, 7.1536], [7.1536, 7.1536, -0.0], [7.1536, 8.942, 1.7884], [8.942, 7.1536, 1.7884], [8.942, 8.942, -0.0], [7.1536, 7.1536, 3.5768], [7.1536, 8.942, 5.3652], [8.942, 7.1536, 5.3652], [8.942, 8.942, 3.5768], [7.1536, 7.1536, 7.1536], [7.1536, 8.942, 8.942], [8.942, 7.1536, 8.942], [8.942, 8.942, 7.1536]]}}, {"cell": "grain with one Sc", "site": "in place of one Cu, 12 neighbours at 2.62 Å and the next at 3.56", "energy_from_the_grain_eV": 0.0, "k_mesh": [6, 6, 6], "energy_eV": -711682.8877715579, "stress_GPa": [[-1.2572, -0.0, -0.0], [-0.0, -1.2572, 0.0], [-0.0, 0.0, -1.2572]], "total_site_moment_bohr_magnetons": 0.0, "start_made_by": "relaxation in the learned potential PET-OMat", "start_angstrom": {"symbols": ["Sc", "Cu", "Cu", "Cu", "Cu", "Cu", "Cu", "Cu", "Cu", "Cu", "Cu", "Cu", "Cu", "Cu", "Cu", "Cu", "Cu", "Cu", "Cu", "Cu", "Cu", "Cu", "Cu", "Cu", "Cu", "Cu", "Cu", "Cu", "Cu", "Cu", "Cu", "Cu", "Cu", "Cu", "Cu", "Cu", "Cu", "Cu", "Cu", "Cu", "Cu", "Cu", "Cu", "Cu", "Cu", "Cu", "Cu", "Cu", "Cu", "Cu", "Cu", "Cu", "Cu", "Cu", "Cu", "Cu", "Cu", "Cu", "Cu", "Cu", "Cu", "Cu", "Cu", "Cu", "Cu", "Cu", "Cu", "Cu", "Cu", "Cu", "Cu", "Cu", "Cu", "Cu", "Cu", "Cu", "Cu", "Cu", "Cu", "Cu", "Cu", "Cu", "Cu", "Cu", "Cu", "Cu", "Cu", "Cu", "Cu", "Cu", "Cu", "Cu", "Cu", "Cu", "Cu", "Cu", "Cu", "Cu", "Cu", "Cu", "Cu", "Cu", "Cu", "Cu", "Cu", "Cu", "Cu", "Cu"], "cell": [[10.7304, 0.0, 0.0], [0.0, 10.7304, 0.0], [0.0, 0.0, 10.7304]], "positions": [[0.001141, 0.002503, 0.005775], [0.001141, 1.84689, 1.850162], [1.845528, 0.002503, 1.850162], [1.845528, 1.84689, 0.005775], [0.001141, 0.002503, 3.56945], [0.001141, 1.788676, 5.370975], [1.787314, 0.002503, 5.370975], [1.799278, 1.800639, 3.596579], [0.001141, 0.002503, 7.1725], [0.001141, 1.84689, 8.891788], [1.845528, 0.002503, 8.891788], [1.799278, 1.800639, 7.145371], [0.001141, 3.566178, 0.005775], [0.001141, 5.367703, 1.791948], [1.799278, 3.593307, 1.803912], [1.787314, 5.367703, 0.005775], [0.001141, 3.604592, 3.607864], [0.001141, 5.367703, 5.370975], [1.795351, 3.583756, 5.370975], [1.795351, 5.367703, 3.587028], [0.001141, 3.604592, 7.134086], [0.001141, 5.367703, 8.950002], [1.799278, 3.593307, 8.938039], [1.795351, 5.367703, 7.154922], [0.001141, 7.169228, 0.005775], [0.001141, 8.888516, 1.850162], [1.799278, 7.142099, 1.803912], [1.845528, 8.888516, 0.005775], [0.001141, 7.130814, 3.607864], [0.001141, 8.94673, 5.370975], [1.795351, 7.15165, 5.370975], [1.799278, 8.934767, 3.596579], [0.001141, 7.130814, 7.134086], [0.001141, 8.888516, 8.891788], [1.799278, 7.142099, 8.938039], [1.799278, 8.934767, 7.145371], [3.564817, 0.002503, 0.005775], [3.591946, 1.800639, 1.803912], [5.366341, 0.002503, 1.791948], [5.366341, 1.788676, 0.005775], [3.603231, 0.002503, 3.607864], [3.582394, 1.796712, 5.370975], [5.366341, 0.002503, 5.370975], [5.366341, 1.796712, 3.587028], [3.603231, 0.002503, 7.134086], [3.591946, 1.800639, 8.938039], [5.366341, 0.002503, 8.950002], [5.366341, 1.796712, 7.154922], [3.603231, 3.604592, 0.005775], [3.582394, 5.367703, 1.799984], [5.366341, 3.583756, 1.799984], [5.366341, 5.367703, 0.005775], [3.58295, 3.584311, 3.587583], [3.581951, 5.367703, 5.370975], [5.366341, 3.583312, 5.370975], [5.366341, 5.367703, 3.586584], [3.58295, 3.584311, 7.154367], [3.582394, 5.367703, 8.941966], [5.366341, 3.583756, 8.941966], [5.366341, 5.367703, 7.155366], [3.603231, 7.130814, 0.005775], [3.591946, 8.934767, 1.803912], [5.366341, 7.15165, 1.799984], [5.366341, 8.94673, 0.005775], [3.58295, 7.151095, 3.587583], [3.582394, 8.938694, 5.370975], [5.366341, 7.152094, 5.370975], [5.366341, 8.938694, 3.587028], [3.58295, 7.151095, 7.154367], [3.591946, 8.934767, 8.938039], [5.366341, 7.15165, 8.941966], [5.366341, 8.938694, 7.154922], [7.167866, 0.002503, 0.005775], [7.140737, 1.800639, 1.803912], [8.887155, 0.002503, 1.850162], [8.887155, 1.84689, 0.005775], [7.129452, 0.002503, 3.607864], [7.150289, 1.796712, 5.370975], [8.945368, 0.002503, 5.370975], [8.933405, 1.800639, 3.596579], [7.129452, 0.002503, 7.134086], [7.140737, 1.800639, 8.938039], [8.887155, 0.002503, 8.891788], [8.933405, 1.800639, 7.145371], [7.129452, 3.604592, 0.005775], [7.150289, 5.367703, 1.799984], [8.933405, 3.593307, 1.803912], [8.945368, 5.367703, 0.005775], [7.149733, 3.584311, 3.587583], [7.150732, 5.367703, 5.370975], [8.937332, 3.583756, 5.370975], [8.937332, 5.367703, 3.587028], [7.149733, 3.584311, 7.154367], [7.150289, 5.367703, 8.941966], [8.933405, 3.593307, 8.938039], [8.937332, 5.367703, 7.154922], [7.129452, 7.130814, 0.005775], [7.140737, 8.934767, 1.803912], [8.933405, 7.142099, 1.803912], [8.887155, 8.888516, 0.005775], [7.149733, 7.151095, 3.587583], [7.150289, 8.938694, 5.370975], [8.937332, 7.15165, 5.370975], [8.933405, 8.934767, 3.596579], [7.149733, 7.151095, 7.154367], [7.140737, 8.934767, 8.938039], [8.933405, 7.142099, 8.938039], [8.933405, 8.934767, 7.145371]]}, "relaxed_by_dft_angstrom": {"symbols": ["Sc", "Cu", "Cu", "Cu", "Cu", "Cu", "Cu", "Cu", "Cu", "Cu", "Cu", "Cu", "Cu", "Cu", "Cu", "Cu", "Cu", "Cu", "Cu", "Cu", "Cu", "Cu", "Cu", "Cu", "Cu", "Cu", "Cu", "Cu", "Cu", "Cu", "Cu", "Cu", "Cu", "Cu", "Cu", "Cu", "Cu", "Cu", "Cu", "Cu", "Cu", "Cu", "Cu", "Cu", "Cu", "Cu", "Cu", "Cu", "Cu", "Cu", "Cu", "Cu", "Cu", "Cu", "Cu", "Cu", "Cu", "Cu", "Cu", "Cu", "Cu", "Cu", "Cu", "Cu", "Cu", "Cu", "Cu", "Cu", "Cu", "Cu", "Cu", "Cu", "Cu", "Cu", "Cu", "Cu", "Cu", "Cu", "Cu", "Cu", "Cu", "Cu", "Cu", "Cu", "Cu", "Cu", "Cu", "Cu", "Cu", "Cu", "Cu", "Cu", "Cu", "Cu", "Cu", "Cu", "Cu", "Cu", "Cu", "Cu", "Cu", "Cu", "Cu", "Cu", "Cu", "Cu", "Cu", "Cu"], "cell": [[10.7304, 0.0, 0.0], [0.0, 10.7304, 0.0], [0.0, 0.0, 10.7304]], "positions": [[0.001141, 0.002503, 0.005775], [0.001141, 1.852099, 1.855371], [1.850737, 0.002503, 1.855371], [1.850737, 1.852099, 0.005775], [0.001141, 0.002503, 3.567865], [0.001141, 1.788063, 5.370975], [1.786701, 0.002503, 5.370975], [1.800259, 1.80162, 3.597947], [0.001141, 0.002503, 7.174085], [0.001141, 1.852099, 8.886579], [1.850737, 0.002503, 8.886579], [1.800259, 1.80162, 7.144003], [0.001141, 3.564593, 0.005775], [0.001141, 5.367703, 1.791335], [1.800259, 3.594675, 1.804892], [1.786701, 5.367703, 0.005775], [0.001141, 3.605265, 3.608537], [0.001141, 5.367703, 5.370975], [1.795576, 3.584744, 5.370975], [1.795576, 5.367703, 3.588016], [0.001141, 3.605265, 7.133413], [0.001141, 5.367703, 8.950616], [1.800259, 3.594675, 8.937058], [1.795576, 5.367703, 7.153934], [0.001141, 7.170813, 0.005775], [0.001141, 8.883307, 1.855371], [1.800259, 7.140731, 1.804892], [1.850737, 8.883307, 0.005775], [0.001141, 7.130141, 3.608537], [0.001141, 8.947343, 5.370975], [1.795576, 7.150662, 5.370975], [1.800259, 8.933786, 3.597947], [0.001141, 7.130141, 7.133413], [0.001141, 8.883307, 8.886579], [1.800259, 7.140731, 8.937058], [1.800259, 8.933786, 7.144003], [3.563231, 0.002503, 0.005775], [3.593313, 1.80162, 1.804892], [5.366341, 0.002503, 1.791335], [5.366341, 1.788063, 0.005775], [3.603904, 0.002503, 3.608537], [3.583383, 1.796938, 5.370975], [5.366341, 0.002503, 5.370975], [5.366341, 1.796938, 3.588016], [3.603904, 0.002503, 7.133413], [3.593313, 1.80162, 8.937058], [5.366341, 0.002503, 8.950616], [5.366341, 1.796938, 7.153934], [3.603904, 3.605265, 0.005775], [3.583383, 5.367703, 1.80021], [5.366341, 3.584744, 1.80021], [5.366341, 5.367703, 0.005775], [3.583417, 3.584779, 3.588051], [3.582532, 5.367703, 5.370975], [5.366341, 3.583893, 5.370975], [5.366341, 5.367703, 3.587166], [3.583417, 3.584779, 7.153899], [3.583383, 5.367703, 8.94174], [5.366341, 3.584744, 8.94174], [5.366341, 5.367703, 7.154785], [3.603904, 7.130141, 0.005775], [3.593313, 8.933786, 1.804892], [5.366341, 7.150662, 1.80021], [5.366341, 8.947343, 0.005775], [3.583417, 7.150627, 3.588051], [3.583383, 8.938468, 5.370975], [5.366341, 7.151513, 5.370975], [5.366341, 8.938468, 3.588016], [3.583417, 7.150627, 7.153899], [3.593313, 8.933786, 8.937058], [5.366341, 7.150662, 8.94174], [5.366341, 8.938468, 7.153934], [7.169452, 0.002503, 0.005775], [7.139369, 1.80162, 1.804892], [8.881946, 0.002503, 1.855371], [8.881946, 1.852099, 0.005775], [7.128779, 0.002503, 3.608537], [7.1493, 1.796938, 5.370975], [8.945982, 0.002503, 5.370975], [8.932424, 1.80162, 3.597947], [7.128779, 0.002503, 7.133413], [7.139369, 1.80162, 8.937058], [8.881946, 0.002503, 8.886579], [8.932424, 1.80162, 7.144003], [7.128779, 3.605265, 0.005775], [7.1493, 5.367703, 1.80021], [8.932424, 3.594675, 1.804892], [8.945982, 5.367703, 0.005775], [7.149265, 3.584779, 3.588051], [7.150151, 5.367703, 5.370975], [8.937107, 3.584744, 5.370975], [8.937107, 5.367703, 3.588016], [7.149265, 3.584779, 7.153899], [7.1493, 5.367703, 8.94174], [8.932424, 3.594675, 8.937058], [8.937107, 5.367703, 7.153934], [7.128779, 7.130141, 0.005775], [7.139369, 8.933786, 1.804892], [8.932424, 7.140731, 1.804892], [8.881946, 8.883307, 0.005775], [7.149265, 7.150627, 3.588051], [7.1493, 8.938468, 5.370975], [8.937107, 7.150662, 5.370975], [8.932424, 8.933786, 3.597947], [7.149265, 7.150627, 7.153899], [7.139369, 8.933786, 8.937058], [8.932424, 7.140731, 8.937058], [8.932424, 8.933786, 7.144003]]}}, {"cell": "clean Σ5(210) tilt boundary", "dft_version": "0.2.0", "k_mesh": [5, 4, 2], "energy_eV": -583541.2245810655, "stress_GPa": [[1.6863, 0.0022, -0.0422], [0.0022, 2.2322, -0.0148], [-0.0422, -0.0148, 0.4077]], "total_site_moment_bohr_magnetons": 0.0, "start_made_by": "relaxation in the learned potential PET-OMat", "start_angstrom": {"symbols": ["Cu", "Cu", "Cu", "Cu", "Cu", "Cu", "Cu", "Cu", "Cu", "Cu", "Cu", "Cu", "Cu", "Cu", "Cu", "Cu", "Cu", "Cu", "Cu", "Cu", "Cu", "Cu", "Cu", "Cu", "Cu", "Cu", "Cu", "Cu", "Cu", "Cu", "Cu", "Cu", "Cu", "Cu", "Cu", "Cu", "Cu", "Cu", "Cu", "Cu", "Cu", "Cu", "Cu", "Cu", "Cu", "Cu", "Cu", "Cu", "Cu", "Cu", "Cu", "Cu", "Cu", "Cu", "Cu", "Cu", "Cu", "Cu", "Cu", "Cu", "Cu", "Cu", "Cu", "Cu", "Cu", "Cu", "Cu", "Cu", "Cu", "Cu", "Cu", "Cu", "Cu", "Cu", "Cu", "Cu", "Cu", "Cu", "Cu", "Cu", "Cu", "Cu", "Cu", "Cu", "Cu", "Cu", "Cu", "Cu"], "cell": [[7.1536, 0.0, 0.0], [0.0, 7.997968, -0.0], [1.758593, 0.866447, 18.300013]], "positions": [[3.562939, 0.94351, 14.136372], [5.345896, 2.512504, 15.267033], [3.558247, 4.099285, 15.811182], [3.557075, 1.659672, 16.693875], [5.344671, 3.305756, 17.542357], [7.162472, 0.019972, 0.011272], [1.796867, 1.599619, 0.7802], [3.584463, 3.245703, 1.628682], [3.583291, 0.806091, 2.511375], [1.795642, 2.392871, 3.055524], [1.790199, 7.960849, 4.186185], [5.35631, 2.478692, 12.999108], [3.5673, 4.066663, 12.468196], [3.568505, 1.630725, 11.571535], [5.35801, 3.269943, 10.727348], [1.781552, 0.850951, 9.980081], [3.570769, 2.452688, 9.161279], [5.359986, 4.054424, 8.342476], [1.783528, 1.635432, 7.595209], [3.573033, 3.27465, 6.751022], [3.574239, 0.838712, 5.854361], [1.785228, 2.426683, 5.32345], [5.351339, 4.942494, 14.136372], [7.134296, 6.511488, 15.267033], [5.346647, 8.098268, 15.811182], [5.345475, 5.658656, 16.693875], [7.133071, 7.30474, 17.542357], [1.797272, 4.018956, 0.011272], [3.585267, 5.598603, 0.7802], [5.372863, 7.244687, 1.628682], [5.371691, 4.805074, 2.511375], [3.584042, 6.391855, 3.055524], [3.578599, 3.961865, 4.186185], [7.14471, 6.477676, 12.999108], [5.3557, 8.065647, 12.468196], [5.356905, 5.629709, 11.571535], [7.14641, 7.268927, 10.727348], [3.569952, 4.849935, 9.980081], [5.359169, 6.451671, 9.161279], [7.148386, 8.053408, 8.342476], [3.571928, 5.634416, 7.595209], [5.361433, 7.273634, 6.751022], [5.362639, 4.837696, 5.854361], [3.573628, 6.425667, 5.32345], [7.139739, 0.94351, 14.136372], [1.769096, 2.512504, 15.267033], [7.135047, 4.099285, 15.811182], [7.133875, 1.659672, 16.693875], [1.767871, 3.305756, 17.542357], [3.585672, 0.019972, 0.011272], [5.373667, 1.599619, 0.7802], [7.161263, 3.245703, 1.628682], [7.160091, 0.806091, 2.511375], [5.372442, 2.392871, 3.055524], [5.366999, 7.960849, 4.186185], [1.77951, 2.478692, 12.999108], [7.1441, 4.066663, 12.468196], [7.145305, 1.630725, 11.571535], [1.78121, 3.269943, 10.727348], [5.358352, 0.850951, 9.980081], [7.147569, 2.452688, 9.161279], [1.783186, 4.054424, 8.342476], [5.360328, 1.635432, 7.595209], [7.149833, 3.27465, 6.751022], [7.151039, 0.838712, 5.854361], [5.362028, 2.426683, 5.32345], [1.774539, 4.942494, 14.136372], [3.557496, 6.511488, 15.267033], [1.769847, 8.098268, 15.811182], [1.768675, 5.658656, 16.693875], [3.556271, 7.30474, 17.542357], [5.374072, 4.018956, 0.011272], [7.162067, 5.598603, 0.7802], [1.796063, 7.244687, 1.628682], [1.794891, 4.805074, 2.511375], [7.160842, 6.391855, 3.055524], [7.155399, 3.961865, 4.186185], [3.56791, 6.477676, 12.999108], [1.7789, 8.065647, 12.468196], [1.780105, 5.629709, 11.571535], [3.56961, 7.268927, 10.727348], [7.146752, 4.849935, 9.980081], [1.782369, 6.451671, 9.161279], [3.571586, 8.053408, 8.342476], [7.148728, 5.634416, 7.595209], [1.784633, 7.273634, 6.751022], [1.785839, 4.837696, 5.854361], [7.150428, 6.425667, 5.32345]]}, "relaxed_by_dft_angstrom": {"symbols": ["Cu", "Cu", "Cu", "Cu", "Cu", "Cu", "Cu", "Cu", "Cu", "Cu", "Cu", "Cu", "Cu", "Cu", "Cu", "Cu", "Cu", "Cu", "Cu", "Cu", "Cu", "Cu", "Cu", "Cu", "Cu", "Cu", "Cu", "Cu", "Cu", "Cu", "Cu", "Cu", "Cu", "Cu", "Cu", "Cu", "Cu", "Cu", "Cu", "Cu", "Cu", "Cu", "Cu", "Cu", "Cu", "Cu", "Cu", "Cu", "Cu", "Cu", "Cu", "Cu", "Cu", "Cu", "Cu", "Cu", "Cu", "Cu", "Cu", "Cu", "Cu", "Cu", "Cu", "Cu", "Cu", "Cu", "Cu", "Cu", "Cu", "Cu", "Cu", "Cu", "Cu", "Cu", "Cu", "Cu", "Cu", "Cu", "Cu", "Cu", "Cu", "Cu", "Cu", "Cu", "Cu", "Cu", "Cu", "Cu"], "cell": [[7.1536, 0.0, 0.0], [0.0, 7.997968, 0.0], [1.758593, 0.866447, 18.300013]], "positions": [[3.562939, 0.94351, 14.136372], [5.345896, 2.512504, 15.267033], [3.558247, 4.099284, 15.811182], [3.557075, 1.659672, 16.693875], [5.344671, 3.305756, 17.542357], [7.162473, 0.019972, 0.011272], [1.796867, 1.599619, 0.7802], [3.584463, 3.245703, 1.628682], [3.583291, 0.806091, 2.511375], [1.795642, 2.392871, 3.055524], [1.790199, 7.960849, 4.186185], [5.35631, 2.478692, 12.999108], [3.5673, 4.066663, 12.468196], [3.568505, 1.630725, 11.571535], [5.35801, 3.269943, 10.727348], [1.781552, 0.850951, 9.980081], [3.570769, 2.452687, 9.161279], [5.359986, 4.054424, 8.342476], [1.783528, 1.635432, 7.595209], [3.573033, 3.27465, 6.751022], [3.574239, 0.838712, 5.854361], [1.785228, 2.426683, 5.32345], [5.351339, 4.942494, 14.136372], [7.134296, 6.511488, 15.267033], [5.346647, 8.098268, 15.811182], [5.345475, 5.658656, 16.693875], [7.133071, 7.30474, 17.542357], [1.797273, 4.018956, 0.011272], [3.585267, 5.598603, 0.7802], [5.372863, 7.244687, 1.628682], [5.371691, 4.805075, 2.511375], [3.584042, 6.391855, 3.055524], [3.578599, 3.961865, 4.186185], [7.14471, 6.477676, 12.999108], [5.3557, 8.065647, 12.468196], [5.356905, 5.629709, 11.571535], [7.14641, 7.268927, 10.727348], [3.569952, 4.849935, 9.980081], [5.359169, 6.451672, 9.161279], [7.148386, 8.053408, 8.342476], [3.571928, 5.634416, 7.595209], [5.361433, 7.273634, 6.751022], [5.362639, 4.837696, 5.854361], [3.573628, 6.425667, 5.32345], [7.139739, 0.94351, 14.136372], [1.769096, 2.512504, 15.267033], [7.135047, 4.099284, 15.811182], [7.133875, 1.659672, 16.693875], [1.767871, 3.305756, 17.542357], [3.585673, 0.019972, 0.011272], [5.373667, 1.599619, 0.7802], [7.161263, 3.245703, 1.628682], [7.160091, 0.806091, 2.511375], [5.372442, 2.392871, 3.055524], [5.366999, 7.960849, 4.186185], [1.77951, 2.478692, 12.999108], [7.1441, 4.066663, 12.468196], [7.145305, 1.630725, 11.571535], [1.78121, 3.269943, 10.727348], [5.358352, 0.850951, 9.980081], [7.147569, 2.452687, 9.161279], [1.783186, 4.054424, 8.342476], [5.360328, 1.635432, 7.595209], [7.149833, 3.27465, 6.751022], [7.151039, 0.838712, 5.854361], [5.362028, 2.426683, 5.32345], [1.774539, 4.942494, 14.136372], [3.557496, 6.511488, 15.267033], [1.769847, 8.098268, 15.811182], [1.768675, 5.658656, 16.693875], [3.556271, 7.30474, 17.542357], [5.374073, 4.018956, 0.011272], [7.162067, 5.598603, 0.7802], [1.796063, 7.244687, 1.628682], [1.794891, 4.805075, 2.511375], [7.160842, 6.391855, 3.055524], [7.155399, 3.961865, 4.186185], [3.56791, 6.477676, 12.999108], [1.7789, 8.065647, 12.468196], [1.780105, 5.629709, 11.571535], [3.56961, 7.268927, 10.727348], [7.146752, 4.849935, 9.980081], [1.782369, 6.451672, 9.161279], [3.571586, 8.053408, 8.342476], [7.148728, 5.634416, 7.595209], [1.784633, 7.273634, 6.751022], [1.785839, 4.837696, 5.854361], [7.150428, 6.425667, 5.32345]]}}, {"cell": "Σ5(210) tilt boundary with one Sc", "site": "in place of one Cu, 0.5 Å from site 2, 15 neighbours at 2.57–3.05 Å and the next at 3.60", "energy_from_the_grain_eV": -0.983, "k_mesh": [5, 4, 2], "energy_eV": -579051.7546256874, "stress_GPa": [[0.4578, 0.001, -0.0871], [0.001, 0.5112, -0.5794], [-0.0871, -0.5794, -0.2675]], "total_site_moment_bohr_magnetons": 0.0, "start_made_by": "relaxation in the learned potential PET-OMat", "start_angstrom": {"symbols": ["Cu", "Cu", "Cu", "Cu", "Cu", "Cu", "Cu", "Cu", "Cu", "Cu", "Cu", "Cu", "Cu", "Cu", "Cu", "Cu", "Cu", "Cu", "Cu", "Cu", "Cu", "Cu", "Cu", "Cu", "Cu", "Cu", "Cu", "Cu", "Cu", "Cu", "Cu", "Cu", "Cu", "Cu", "Cu", "Cu", "Cu", "Cu", "Cu", "Cu", "Cu", "Cu", "Cu", "Cu", "Cu", "Cu", "Cu", "Cu", "Cu", "Cu", "Cu", "Cu", "Cu", "Cu", "Cu", "Cu", "Cu", "Cu", "Cu", "Cu", "Cu", "Cu", "Cu", "Cu", "Cu", "Cu", "Cu", "Cu", "Cu", "Cu", "Cu", "Cu", "Cu", "Cu", "Cu", "Cu", "Cu", "Cu", "Cu", "Cu", "Cu", "Cu", "Cu", "Cu", "Cu", "Cu", "Sc", "Cu"], "cell": [[7.1536, 0.0, 0.0], [0.0, 7.997968, 0.0], [1.758593, 0.866447, 18.300013]], "positions": [[3.565151, 0.943878, 14.138042], [5.347237, 2.363093, 15.271729], [3.558388, 3.948862, 15.775409], [3.556951, 1.496562, 16.692291], [5.341478, 3.134282, 17.529357], [7.164886, -0.163263, 0.011826], [1.7955, 1.404829, 0.777346], [3.57758, 3.041936, 1.584936], [3.562404, 0.599075, 2.48014], [1.793528, 2.192622, 3.0613], [1.78939, 7.869726, 4.216003], [5.356793, 2.603583, 13.014764], [3.565029, 4.190355, 12.460922], [3.569737, 1.767468, 11.590381], [5.358359, 3.419072, 10.737038], [1.781982, 1.011211, 10.015065], [3.569543, 2.631081, 9.182645], [5.36061, 4.237252, 8.337405], [1.78373, 1.841235, 7.639613], [3.582649, 3.444416, 6.739394], [3.580722, 1.041858, 5.935964], [1.78581, 2.500167, 5.328011], [5.352066, 4.94266, 14.145777], [7.133819, 6.367135, 15.302168], [5.345162, 7.948867, 15.789227], [5.344579, 5.506304, 16.714533], [7.132108, 7.14309, 17.573315], [1.796248, 3.844198, -0.007398], [3.581008, 5.429704, 0.820169], [5.371091, 7.05274, 1.674788], [5.370321, 4.619519, 2.450605], [3.576571, 6.155921, 3.171598], [3.649375, 3.709728, 4.065554], [7.146706, 6.592388, 13.042483], [5.355426, 8.184782, 12.470901], [5.357124, 5.756826, 11.608072], [7.157137, 7.406507, 10.773355], [3.567672, 5.005632, 9.987412], [5.359386, 6.603865, 9.238524], [7.174347, 8.226114, 8.409911], [3.582132, 5.805707, 7.59299], [5.363162, 7.493733, 6.931557], [5.360678, 4.946931, 5.714587], [3.753493, 6.754974, 5.385927], [7.136983, 0.944055, 14.138031], [1.768818, 2.361736, 15.273691], [7.135316, 3.950164, 15.781771], [7.133532, 1.492004, 16.690026], [1.769529, 3.134789, 17.529965], [3.581414, -0.162861, 0.012766], [5.372581, 1.401122, 0.758908], [7.165446, 3.042055, 1.585212], [7.177929, 0.599101, 2.479125], [5.370714, 2.199027, 3.011768], [5.368251, 8.046242, 4.135943], [1.779675, 2.601958, 13.017915], [7.146592, 4.19001, 12.459604], [7.144799, 1.767536, 11.58998], [1.78138, 3.420323, 10.741923], [5.358835, 1.001199, 10.010634], [7.149784, 2.631245, 9.182204], [1.784638, 4.244786, 8.316248], [5.361644, 1.827521, 7.655191], [7.142394, 3.445794, 6.738312], [7.144903, 1.0393, 5.935424], [5.364421, 2.496308, 5.321062], [1.773068, 4.944097, 14.144241], [3.55836, 6.364973, 15.300217], [1.77114, 7.947965, 15.786458], [1.768528, 5.506547, 16.713879], [3.555288, 7.142377, 17.570892], [5.373103, 3.844678, -0.005985], [7.163582, 5.429698, 0.819963], [1.794724, 7.035932, 1.676366], [1.793791, 4.593017, 2.493766], [7.164827, 6.15614, 3.17042], [7.084853, 3.711571, 4.066386], [3.565886, 6.592531, 13.041115], [1.778683, 8.188781, 12.480405], [1.78004, 5.762833, 11.594169], [3.558927, 7.406758, 10.772755], [7.149812, 5.005564, 9.987194], [1.78298, 6.602981, 9.180205], [3.547052, 8.226379, 8.408967], [7.139883, 5.805546, 7.593423], [1.785369, 7.471218, 6.779311], [1.790904, 5.114608, 5.400559], [6.974761, 6.749437, 5.385657]]}, "relaxed_by_dft_angstrom": {"symbols": ["Cu", "Cu", "Cu", "Cu", "Cu", "Cu", "Cu", "Cu", "Cu", "Cu", "Cu", "Cu", "Cu", "Cu", "Cu", "Cu", "Cu", "Cu", "Cu", "Cu", "Cu", "Cu", "Cu", "Cu", "Cu", "Cu", "Cu", "Cu", "Cu", "Cu", "Cu", "Cu", "Cu", "Cu", "Cu", "Cu", "Cu", "Cu", "Cu", "Cu", "Cu", "Cu", "Cu", "Cu", "Cu", "Cu", "Cu", "Cu", "Cu", "Cu", "Cu", "Cu", "Cu", "Cu", "Cu", "Cu", "Cu", "Cu", "Cu", "Cu", "Cu", "Cu", "Cu", "Cu", "Cu", "Cu", "Cu", "Cu", "Cu", "Cu", "Cu", "Cu", "Cu", "Cu", "Cu", "Cu", "Cu", "Cu", "Cu", "Cu", "Cu", "Cu", "Cu", "Cu", "Cu", "Cu", "Sc", "Cu"], "cell": [[7.1536, 0.0, 0.0], [0.0, 7.997968, 0.0], [1.758593, 0.866447, 18.300013]], "positions": [[3.565742, 0.93355, 14.137178], [5.348561, 2.359392, 15.266822], [3.557914, 3.946021, 15.783902], [3.557198, 1.497435, 16.688954], [5.34163, 3.132927, 17.52655], [7.166911, -0.161508, 0.011953], [1.795246, 1.412101, 0.775802], [3.577835, 3.046219, 1.584252], [3.559271, 0.608599, 2.465055], [1.792874, 2.208163, 3.062309], [1.789802, 7.877947, 4.212161], [5.356819, 2.599799, 13.013871], [3.56528, 4.184163, 12.448739], [3.570797, 1.765586, 11.592176], [5.357813, 3.415353, 10.732773], [1.781928, 1.013961, 10.021421], [3.568342, 2.631502, 9.18076], [5.360566, 4.238695, 8.336571], [1.783786, 1.842338, 7.642137], [3.582082, 3.440048, 6.744017], [3.58729, 1.040889, 5.953813], [1.785366, 2.481449, 5.326646], [5.352867, 4.935593, 14.140659], [7.134545, 6.366178, 15.301253], [5.345414, 7.945081, 15.804297], [5.344286, 5.504367, 16.709508], [7.133077, 7.14137, 17.574968], [1.797079, 3.846252, -0.011597], [3.579442, 5.432762, 0.817827], [5.37098, 7.057316, 1.671494], [5.37008, 4.626587, 2.435698], [3.577297, 6.166629, 3.170647], [3.660597, 3.713089, 4.060356], [7.145654, 6.585445, 13.045174], [5.355618, 8.179544, 12.462198], [5.358693, 5.753229, 11.610372], [7.157396, 7.403252, 10.775256], [3.567538, 5.004986, 9.991059], [5.359804, 6.602907, 9.242006], [7.176547, 8.224966, 8.414958], [3.58217, 5.809698, 7.598319], [5.36279, 7.491072, 6.939575], [5.362582, 4.947336, 5.75477], [3.762539, 6.759603, 5.385723], [7.135979, 0.936379, 14.134876], [1.767393, 2.358104, 15.269946], [7.135443, 3.947781, 15.794409], [7.133491, 1.490344, 16.688279], [1.769925, 3.133411, 17.52757], [3.579281, -0.161353, 0.010072], [5.372513, 1.404986, 0.757101], [7.164939, 3.047155, 1.583604], [7.181091, 0.608407, 2.466972], [5.370497, 2.203569, 3.009734], [5.366176, 8.047061, 4.124715], [1.781019, 2.595854, 13.017929], [7.147208, 4.183978, 12.449419], [7.144329, 1.766291, 11.591617], [1.782192, 3.418161, 10.742945], [5.359552, 1.000805, 10.01067], [7.151101, 2.632335, 9.180636], [1.784317, 4.248223, 8.323786], [5.361354, 1.825166, 7.657748], [7.142257, 3.440441, 6.744019], [7.138152, 1.038326, 5.953054], [5.364092, 2.494279, 5.320774], [1.772779, 4.938572, 14.14078], [3.557992, 6.364941, 15.295094], [1.770822, 7.945043, 15.804789], [1.769599, 5.502992, 16.710816], [3.555132, 7.140519, 17.56838], [5.372544, 3.846134, -0.008247], [7.164926, 5.432982, 0.817727], [1.794926, 7.040196, 1.675508], [1.793323, 4.603108, 2.481319], [7.164338, 6.167156, 3.169083], [7.071837, 3.715319, 4.060325], [3.568438, 6.583565, 13.039278], [1.779108, 8.182494, 12.474415], [1.779302, 5.763904, 11.597577], [3.559679, 7.403999, 10.772581], [7.150699, 5.004621, 9.990534], [1.783149, 6.60409, 9.181408], [3.544648, 8.225422, 8.412675], [7.140018, 5.809602, 7.597794], [1.784679, 7.478652, 6.776927], [1.788216, 5.11305, 5.396257], [6.963703, 6.755715, 5.384424]]}}, {"cell": "Σ5(210) tilt boundary with one Sc", "site": "in place of one Cu, 0.0 Å from site 3, 12 neighbours at 2.69–2.79 Å and the next at 3.44", "energy_from_the_grain_eV": -0.921, "k_mesh": [5, 4, 2], "energy_eV": -579051.6429517852, "stress_GPa": [[0.5332, 0.0038, -0.0755], [0.0038, 1.1529, 0.0425], [-0.0755, 0.0425, -1.4065]], "total_site_moment_bohr_magnetons": 0.0, "start_made_by": "relaxation in the learned potential PET-OMat", "start_angstrom": {"symbols": ["Cu", "Cu", "Cu", "Cu", "Cu", "Cu", "Cu", "Cu", "Cu", "Cu", "Cu", "Cu", "Cu", "Cu", "Cu", "Cu", "Cu", "Cu", "Cu", "Cu", "Cu", "Cu", "Cu", "Cu", "Cu", "Cu", "Cu", "Cu", "Cu", "Cu", "Cu", "Cu", "Cu", "Cu", "Cu", "Cu", "Cu", "Cu", "Cu", "Cu", "Cu", "Cu", "Cu", "Cu", "Cu", "Cu", "Cu", "Cu", "Cu", "Cu", "Cu", "Cu", "Cu", "Cu", "Cu", "Cu", "Cu", "Cu", "Cu", "Cu", "Cu", "Cu", "Cu", "Cu", "Cu", "Cu", "Cu", "Cu", "Cu", "Cu", "Cu", "Cu", "Cu", "Cu", "Cu", "Cu", "Sc", "Cu", "Cu", "Cu", "Cu", "Cu", "Cu", "Cu", "Cu", "Cu", "Cu", "Cu"], "cell": [[7.1536, 0.0, 0.0], [0.0, 7.997968, 0.0], [1.758593, 0.866447, 18.300013]], "positions": [[3.56515, 0.939248, 14.140479], [5.346557, 2.497873, 15.263728], [3.557351, 4.090129, 15.773071], [3.551556, 1.658946, 16.682223], [5.344523, 3.303306, 17.510912], [7.162541, 0.033364, 0.015893], [1.794089, 1.606442, 0.761592], [3.583904, 3.256467, 1.548028], [3.582392, 0.76174, 2.445722], [1.890103, 2.390578, 3.040877], [1.813705, 7.981869, 4.19028], [5.354933, 2.472025, 13.009126], [3.567812, 4.061453, 12.490595], [3.569464, 1.621233, 11.594641], [5.358074, 3.268298, 10.759921], [1.77889, 0.849733, 10.010906], [3.571124, 2.446983, 9.208365], [5.362574, 4.053718, 8.406622], [1.78077, 1.636761, 7.630973], [3.573523, 3.277734, 6.845355], [3.574974, 0.784213, 5.931202], [1.882852, 2.411988, 5.355166], [5.351737, 4.94534, 14.132671], [7.134254, 6.510676, 15.263677], [5.345974, 8.09232, 15.807472], [5.34539, 5.655996, 16.668226], [7.147738, 7.31586, 17.527173], [1.795711, 4.018686, -0.049854], [3.58478, 5.631293, 0.72191], [5.379225, 7.25987, 1.61275], [5.337203, 4.822212, 2.385437], [3.583989, 6.388044, 3.048524], [3.579551, 4.017969, 4.190863], [7.144739, 6.471642, 13.00353], [5.354854, 8.057837, 12.49122], [5.3575, 5.628453, 11.585943], [7.146384, 7.271787, 10.746008], [3.570194, 4.852101, 10.014392], [5.36948, 6.460863, 9.187417], [7.148852, 8.061467, 8.354455], [3.572124, 5.665397, 7.659038], [5.369044, 7.282634, 6.774878], [5.325154, 4.8494, 5.987547], [3.573502, 6.413557, 5.333618], [7.137998, 0.937853, 14.143683], [1.768715, 2.498024, 15.253515], [7.136064, 4.090747, 15.772625], [7.139247, 1.658963, 16.68313], [1.767683, 3.301054, 17.500555], [3.58531, 0.030963, -0.015686], [5.375608, 1.606077, 0.761677], [7.160764, 3.228908, 1.567442], [7.159969, 0.880664, 2.55434], [5.27571, 2.388974, 3.040066], [5.343467, 7.982477, 4.190317], [1.780702, 2.471655, 13.002277], [7.1435, 4.060311, 12.48899], [7.144169, 1.619474, 11.603181], [1.780676, 3.268952, 10.757321], [5.361238, 0.849314, 10.010699], [7.147064, 2.442787, 9.218538], [1.780626, 4.054134, 8.405921], [5.363178, 1.636014, 7.630379], [7.149928, 3.25166, 6.824106], [7.151279, 0.903752, 5.826868], [5.266543, 2.412605, 5.354677], [1.774874, 4.944962, 14.13204], [3.557279, 6.510006, 15.263717], [1.770185, 8.094143, 15.798206], [1.768427, 5.657902, 16.673304], [3.541278, 7.315959, 17.527168], [5.3751, 4.018598, -0.050306], [7.161808, 5.599911, 0.767933], [1.788997, 7.259751, 1.612831], [1.829207, 4.822277, 2.387369], [7.160584, 6.447343, 3.039675], [7.154367, 3.92817, 4.194415], [3.567566, 6.472043, 13.003262], [1.779564, 8.057838, 12.490191], [1.779481, 5.62771, 11.586132], [3.569569, 7.268929, 10.744332], [7.146654, 4.852582, 10.008454], [1.772168, 6.460747, 9.187507], [3.571599, 8.063725, 8.37893], [7.149001, 5.635668, 7.61518], [1.777267, 7.283618, 6.774584], [1.822674, 4.849148, 5.987389], [7.150872, 6.469777, 5.342218]]}, "relaxed_by_dft_angstrom": {"symbols": ["Cu", "Cu", "Cu", "Cu", "Cu", "Cu", "Cu", "Cu", "Cu", "Cu", "Cu", "Cu", "Cu", "Cu", "Cu", "Cu", "Cu", "Cu", "Cu", "Cu", "Cu", "Cu", "Cu", "Cu", "Cu", "Cu", "Cu", "Cu", "Cu", "Cu", "Cu", "Cu", "Cu", "Cu", "Cu", "Cu", "Cu", "Cu", "Cu", "Cu", "Cu", "Cu", "Cu", "Cu", "Cu", "Cu", "Cu", "Cu", "Cu", "Cu", "Cu", "Cu", "Cu", "Cu", "Cu", "Cu", "Cu", "Cu", "Cu", "Cu", "Cu", "Cu", "Cu", "Cu", "Cu", "Cu", "Cu", "Cu", "Cu", "Cu", "Cu", "Cu", "Cu", "Cu", "Cu", "Cu", "Sc", "Cu", "Cu", "Cu", "Cu", "Cu", "Cu", "Cu", "Cu", "Cu", "Cu", "Cu"], "cell": [[7.1536, 0.0, 0.0], [0.0, 7.997968, 0.0], [1.758593, 0.866447, 18.300013]], "positions": [[3.564143, 0.929665, 14.139164], [5.345387, 2.493335, 15.260875], [3.557511, 4.085741, 15.790211], [3.551216, 1.656615, 16.680379], [5.34437, 3.301198, 17.510369], [7.161653, 0.035863, 0.016558], [1.795962, 1.609417, 0.762496], [3.583136, 3.261738, 1.54387], [3.581691, 0.760045, 2.432345], [1.901184, 2.39096, 3.041535], [1.811898, 7.988803, 4.19097], [5.355189, 2.466192, 13.010327], [3.568101, 4.05523, 12.475373], [3.570314, 1.619196, 11.597884], [5.36013, 3.264638, 10.76], [1.779054, 0.848982, 10.012925], [3.571281, 2.448186, 9.208586], [5.364147, 4.055496, 8.409725], [1.784834, 1.640322, 7.631649], [3.573755, 3.285047, 6.848716], [3.574341, 0.782659, 5.941473], [1.892621, 2.41199, 5.358378], [5.349876, 4.932252, 14.132916], [7.134542, 6.505373, 15.259107], [5.346654, 8.087874, 15.81648], [5.346192, 5.655059, 16.666319], [7.148235, 7.314103, 17.524631], [1.794287, 4.01931, -0.052824], [3.584107, 5.635013, 0.718775], [5.379153, 7.260369, 1.611103], [5.33494, 4.826545, 2.365922], [3.584259, 6.391631, 3.050079], [3.57859, 4.029636, 4.191838], [7.146812, 6.465138, 13.003327], [5.355705, 8.051742, 12.484679], [5.357901, 5.627266, 11.590326], [7.146263, 7.271207, 10.745299], [3.571697, 4.852343, 10.014362], [5.370562, 6.462631, 9.188442], [7.148755, 8.065827, 8.350908], [3.572761, 5.67066, 7.662047], [5.369382, 7.283804, 6.774825], [5.324783, 4.853629, 6.003194], [3.573248, 6.414382, 5.333043], [7.138538, 0.932315, 14.142731], [1.770392, 2.494755, 15.249176], [7.136375, 4.085281, 15.783445], [7.139722, 1.658117, 16.680455], [1.768095, 3.2972, 17.498652], [3.585031, 0.032093, -0.016224], [5.372748, 1.610366, 0.762279], [7.160008, 3.232254, 1.562637], [7.158777, 0.891212, 2.537202], [5.262196, 2.390519, 3.041252], [5.344231, 7.989307, 4.191263], [1.781313, 2.465538, 13.001477], [7.143863, 4.054185, 12.479134], [7.144006, 1.617183, 11.606899], [1.779782, 3.265132, 10.75632], [5.361713, 0.848161, 10.013396], [7.147852, 2.441803, 9.219853], [1.779658, 4.056367, 8.410235], [5.360049, 1.640094, 7.632172], [7.150647, 3.25417, 6.83044], [7.151934, 0.912291, 5.841531], [5.256796, 2.411758, 5.358091], [1.77618, 4.933418, 14.131699], [3.558011, 6.503611, 15.259669], [1.770539, 8.091161, 15.810541], [1.768352, 5.658448, 16.67027], [3.541155, 7.314072, 17.524913], [5.376144, 4.018505, -0.055905], [7.161261, 5.602684, 0.769942], [1.788013, 7.259064, 1.611288], [1.830676, 4.826953, 2.372207], [7.158904, 6.460225, 3.040942], [7.154288, 3.931114, 4.195905], [3.566066, 6.466584, 13.002858], [1.779166, 8.051856, 12.479813], [1.779503, 5.623819, 11.586588], [3.569937, 7.266316, 10.744305], [7.145342, 4.854613, 10.011593], [1.77145, 6.462168, 9.188389], [3.571942, 8.065759, 8.37779], [7.149135, 5.638808, 7.614746], [1.777106, 7.284068, 6.77516], [1.823741, 4.853573, 6.005176], [7.15094, 6.479645, 5.342811]]}}, {"cell": "clean Σ9(221) tilt boundary", "dft_version": "0.2.0", "k_mesh": [4, 4, 2], "energy_eV": -636592.3994712739, "stress_GPa": [[0.9708, -0.0, -0.0], [-0.0, -0.3315, -0.0619], [-0.0, -0.0619, -0.0917]], "total_site_moment_bohr_magnetons": 0.0, "start_made_by": "relaxation in the learned potential PET-OMat", "start_angstrom": {"symbols": ["Cu", "Cu", "Cu", "Cu", "Cu", "Cu", "Cu", "Cu", "Cu", "Cu", "Cu", "Cu", "Cu", "Cu", "Cu", "Cu", "Cu", "Cu", "Cu", "Cu", "Cu", "Cu", "Cu", "Cu", "Cu", "Cu", "Cu", "Cu", "Cu", "Cu", "Cu", "Cu", "Cu", "Cu", "Cu", "Cu", "Cu", "Cu", "Cu", "Cu", "Cu", "Cu", "Cu", "Cu", "Cu", "Cu", "Cu", "Cu", "Cu", "Cu", "Cu", "Cu", "Cu", "Cu", "Cu", "Cu", "Cu", "Cu", "Cu", "Cu", "Cu", "Cu", "Cu", "Cu", "Cu", "Cu", "Cu", "Cu", "Cu", "Cu", "Cu", "Cu", "Cu", "Cu", "Cu", "Cu", "Cu", "Cu", "Cu", "Cu", "Cu", "Cu", "Cu", "Cu", "Cu", "Cu", "Cu", "Cu", "Cu", "Cu", "Cu", "Cu", "Cu", "Cu", "Cu", "Cu"], "cell": [[7.587539, -0.0, -0.0], [-0.0, 7.587539, -0.0], [-0.0, 2.402721, 19.598203]], "positions": [[5.68812, 9.375625, 15.15162], [6.95271, 3.921961, 15.783178], [5.68812, 6.052104, 16.300645], [6.95271, 8.132839, 16.919518], [5.68812, 2.650113, 17.546011], [6.95271, 4.77967, 18.116128], [5.68812, 6.873918, 18.711357], [6.95271, 8.972831, 19.317715], [0.629761, 1.107482, 0.306869], [1.894351, 3.206395, 0.913228], [0.629761, 5.300643, 1.508456], [1.894351, 7.430201, 2.078573], [0.629761, 1.947474, 2.705067], [1.894351, 4.02821, 3.323939], [0.629761, 6.158352, 3.841406], [1.894351, 0.704688, 4.472964], [6.95271, 7.332763, 14.467547], [6.95271, 3.095107, 13.490438], [5.68812, 5.159107, 13.942937], [0.629761, 6.926762, 12.363475], [6.95271, 8.973816, 11.868933], [0.629761, 3.618457, 11.425226], [6.95271, 5.651525, 10.679329], [0.629761, 7.741264, 10.023437], [6.95271, 2.33905, 9.601147], [0.629761, 4.428788, 8.945255], [6.95271, 6.461857, 8.199358], [0.629761, 1.106497, 7.755652], [6.95271, 3.153552, 7.26111], [1.894351, 4.921206, 5.681647], [0.629761, 6.985206, 6.134146], [0.629761, 2.74755, 5.157038], [0.629761, 9.375625, 15.15162], [1.894351, 3.921961, 15.783178], [0.629761, 6.052104, 16.300645], [1.894351, 8.132839, 16.919518], [0.629761, 2.650113, 17.546011], [1.894351, 4.77967, 18.116128], [0.629761, 6.873918, 18.711357], [1.894351, 8.972831, 19.317715], [3.15894, 1.107482, 0.306869], [4.42353, 3.206395, 0.913228], [3.15894, 5.300643, 1.508456], [4.42353, 7.430201, 2.078573], [3.15894, 1.947474, 2.705067], [4.42353, 4.02821, 3.323939], [3.15894, 6.158352, 3.841406], [4.42353, 0.704688, 4.472964], [1.894351, 7.332763, 14.467547], [1.894351, 3.095107, 13.490438], [0.629761, 5.159107, 13.942937], [3.15894, 6.926762, 12.363475], [1.894351, 8.973816, 11.868933], [3.15894, 3.618457, 11.425226], [1.894351, 5.651525, 10.679329], [3.15894, 7.741264, 10.023437], [1.894351, 2.33905, 9.601147], [3.15894, 4.428788, 8.945255], [1.894351, 6.461857, 8.199358], [3.15894, 1.106497, 7.755652], [1.894351, 3.153552, 7.26111], [4.42353, 4.921206, 5.681647], [3.15894, 6.985206, 6.134146], [3.15894, 2.74755, 5.157038], [3.15894, 9.375625, 15.15162], [4.42353, 3.921961, 15.783178], [3.15894, 6.052104, 16.300645], [4.42353, 8.132839, 16.919518], [3.15894, 2.650113, 17.546011], [4.42353, 4.77967, 18.116128], [3.15894, 6.873918, 18.711357], [4.42353, 8.972831, 19.317715], [5.68812, 1.107482, 0.306869], [6.95271, 3.206395, 0.913228], [5.68812, 5.300643, 1.508456], [6.95271, 7.430201, 2.078573], [5.68812, 1.947474, 2.705067], [6.95271, 4.02821, 3.323939], [5.68812, 6.158352, 3.841406], [6.95271, 0.704688, 4.472964], [4.42353, 7.332763, 14.467547], [4.42353, 3.095107, 13.490438], [3.15894, 5.159107, 13.942937], [5.68812, 6.926762, 12.363475], [4.42353, 8.973816, 11.868933], [5.68812, 3.618457, 11.425226], [4.42353, 5.651525, 10.679329], [5.68812, 7.741264, 10.023437], [4.42353, 2.33905, 9.601147], [5.68812, 4.428788, 8.945255], [4.42353, 6.461857, 8.199358], [5.68812, 1.106497, 7.755652], [4.42353, 3.153552, 7.26111], [6.95271, 4.921206, 5.681647], [5.68812, 6.985206, 6.134146], [5.68812, 2.74755, 5.157038]]}, "relaxed_by_dft_angstrom": {"symbols": ["Cu", "Cu", "Cu", "Cu", "Cu", "Cu", "Cu", "Cu", "Cu", "Cu", "Cu", "Cu", "Cu", "Cu", "Cu", "Cu", "Cu", "Cu", "Cu", "Cu", "Cu", "Cu", "Cu", "Cu", "Cu", "Cu", "Cu", "Cu", "Cu", "Cu", "Cu", "Cu", "Cu", "Cu", "Cu", "Cu", "Cu", "Cu", "Cu", "Cu", "Cu", "Cu", "Cu", "Cu", "Cu", "Cu", "Cu", "Cu", "Cu", "Cu", "Cu", "Cu", "Cu", "Cu", "Cu", "Cu", "Cu", "Cu", "Cu", "Cu", "Cu", "Cu", "Cu", "Cu", "Cu", "Cu", "Cu", "Cu", "Cu", "Cu", "Cu", "Cu", "Cu", "Cu", "Cu", "Cu", "Cu", "Cu", "Cu", "Cu", "Cu", "Cu", "Cu", "Cu", "Cu", "Cu", "Cu", "Cu", "Cu", "Cu", "Cu", "Cu", "Cu", "Cu", "Cu", "Cu"], "cell": [[7.587539, 0.0, 0.0], [0.0, 7.587539, 0.0], [0.0, 2.402721, 19.598203]], "positions": [[5.68812, 9.375625, 15.15162], [6.95271, 3.921961, 15.783178], [5.68812, 6.052104, 16.300645], [6.95271, 8.132839, 16.919518], [5.68812, 2.650113, 17.546011], [6.95271, 4.77967, 18.116128], [5.68812, 6.873918, 18.711357], [6.95271, 8.972831, 19.317715], [0.629761, 1.107482, 0.306869], [1.894351, 3.206395, 0.913228], [0.629761, 5.300643, 1.508456], [1.894351, 7.430201, 2.078573], [0.629761, 1.947474, 2.705067], [1.894351, 4.02821, 3.323939], [0.629761, 6.158352, 3.841406], [1.894351, 0.704688, 4.472964], [6.95271, 7.332763, 14.467547], [6.95271, 3.095107, 13.490438], [5.68812, 5.159107, 13.942937], [0.629761, 6.926762, 12.363475], [6.95271, 8.973816, 11.868933], [0.629761, 3.618457, 11.425226], [6.95271, 5.651525, 10.679329], [0.629761, 7.741264, 10.023437], [6.95271, 2.33905, 9.601147], [0.629761, 4.428788, 8.945255], [6.95271, 6.461857, 8.199358], [0.629761, 1.106497, 7.755652], [6.95271, 3.153552, 7.26111], [1.894351, 4.921206, 5.681647], [0.629761, 6.985206, 6.134146], [0.629761, 2.74755, 5.157038], [0.629761, 9.375625, 15.15162], [1.894351, 3.921961, 15.783178], [0.629761, 6.052104, 16.300645], [1.894351, 8.132839, 16.919518], [0.629761, 2.650113, 17.546011], [1.894351, 4.77967, 18.116128], [0.629761, 6.873918, 18.711357], [1.894351, 8.972831, 19.317715], [3.15894, 1.107482, 0.306869], [4.42353, 3.206395, 0.913228], [3.15894, 5.300643, 1.508456], [4.42353, 7.430201, 2.078573], [3.15894, 1.947474, 2.705067], [4.42353, 4.02821, 3.323939], [3.15894, 6.158352, 3.841406], [4.42353, 0.704688, 4.472964], [1.894351, 7.332763, 14.467547], [1.894351, 3.095107, 13.490438], [0.629761, 5.159107, 13.942937], [3.15894, 6.926762, 12.363475], [1.894351, 8.973816, 11.868933], [3.15894, 3.618457, 11.425226], [1.894351, 5.651525, 10.679329], [3.15894, 7.741264, 10.023437], [1.894351, 2.33905, 9.601147], [3.15894, 4.428788, 8.945255], [1.894351, 6.461857, 8.199358], [3.15894, 1.106497, 7.755652], [1.894351, 3.153552, 7.26111], [4.42353, 4.921206, 5.681647], [3.15894, 6.985206, 6.134146], [3.15894, 2.74755, 5.157038], [3.15894, 9.375625, 15.15162], [4.42353, 3.921961, 15.783178], [3.15894, 6.052104, 16.300645], [4.42353, 8.132839, 16.919518], [3.15894, 2.650113, 17.546011], [4.42353, 4.77967, 18.116128], [3.15894, 6.873918, 18.711357], [4.42353, 8.972831, 19.317715], [5.68812, 1.107482, 0.306869], [6.95271, 3.206395, 0.913228], [5.68812, 5.300643, 1.508456], [6.95271, 7.430201, 2.078573], [5.68812, 1.947474, 2.705067], [6.95271, 4.02821, 3.323939], [5.68812, 6.158352, 3.841406], [6.95271, 0.704688, 4.472964], [4.42353, 7.332763, 14.467547], [4.42353, 3.095107, 13.490438], [3.15894, 5.159107, 13.942937], [5.68812, 6.926762, 12.363475], [4.42353, 8.973816, 11.868933], [5.68812, 3.618457, 11.425226], [4.42353, 5.651525, 10.679329], [5.68812, 7.741264, 10.023437], [4.42353, 2.33905, 9.601147], [5.68812, 4.428788, 8.945255], [4.42353, 6.461857, 8.199358], [5.68812, 1.106497, 7.755652], [4.42353, 3.153552, 7.26111], [6.95271, 4.921206, 5.681647], [5.68812, 6.985206, 6.134146], [5.68812, 2.74755, 5.157038]]}}, {"cell": "Σ9(221) tilt boundary with one Sc", "site": "in place of one Cu, 0.5 Å from site 3, with like sites only 2.53 Å apart, 15 neighbours at 2.45–3.29 Å and the next at 3.56", "energy_from_the_grain_eV": -0.647, "k_mesh": [4, 4, 2], "energy_eV": -632102.5743284469, "stress_GPa": [[0.043, -0.0, -0.0], [-0.0, -1.4925, -0.2457], [-0.0, -0.2457, -1.3222]], "total_site_moment_bohr_magnetons": 0.0, "start_made_by": "relaxation in the learned potential PET-OMat", "start_angstrom": {"symbols": ["Cu", "Cu", "Cu", "Cu", "Cu", "Cu", "Cu", "Cu", "Cu", "Cu", "Cu", "Cu", "Cu", "Cu", "Cu", "Cu", "Cu", "Cu", "Cu", "Cu", "Cu", "Cu", "Cu", "Cu", "Cu", "Cu", "Cu", "Cu", "Cu", "Cu", "Cu", "Cu", "Cu", "Cu", "Cu", "Cu", "Cu", "Cu", "Cu", "Cu", "Cu", "Cu", "Cu", "Cu", "Cu", "Cu", "Cu", "Cu", "Cu", "Cu", "Cu", "Cu", "Cu", "Cu", "Cu", "Cu", "Cu", "Cu", "Cu", "Cu", "Cu", "Cu", "Cu", "Cu", "Cu", "Cu", "Cu", "Cu", "Cu", "Cu", "Cu", "Cu", "Cu", "Cu", "Cu", "Cu", "Cu", "Cu", "Cu", "Cu", "Cu", "Cu", "Cu", "Cu", "Sc", "Cu", "Cu", "Cu", "Cu", "Cu", "Cu", "Cu", "Cu", "Cu", "Cu", "Cu"], "cell": [[7.587539, 0.0, 0.0], [0.0, 7.587539, 0.0], [0.0, 2.402721, 19.598203]], "positions": [[5.653603, 9.43012, 15.112282], [6.964543, 3.924918, 15.824665], [5.702009, 6.104532, 16.399225], [6.952073, 8.18869, 16.892974], [5.691941, 2.679505, 17.575577], [6.962838, 4.810709, 18.140412], [5.691331, 6.927978, 18.735888], [6.955156, 9.00471, 19.327972], [0.630705, 1.133024, 0.323419], [1.893419, 3.245889, 0.912575], [0.630705, 5.33379, 1.505699], [1.895159, 7.454396, 2.093315], [0.630705, 1.980197, 2.693753], [1.894519, 4.069067, 3.317164], [0.630705, 6.173241, 3.849981], [1.894709, 0.735451, 4.466243], [6.955326, 7.435564, 14.377113], [6.923512, 3.122856, 13.461336], [5.766284, 5.239201, 14.152653], [0.630705, 6.773185, 12.28842], [7.005298, 8.888848, 11.905264], [0.630705, 3.601029, 11.409922], [6.971831, 5.582517, 10.52821], [0.630705, 7.696158, 10.003458], [6.948086, 2.29879, 9.625797], [0.630705, 4.337595, 8.83102], [6.955082, 6.407445, 8.147316], [0.630705, 1.053596, 7.790461], [6.948659, 3.038628, 7.201666], [1.895501, 4.929354, 5.729307], [0.630705, 7.009228, 6.109459], [0.630705, 2.78799, 5.10371], [0.630705, 9.43448, 15.137976], [1.884405, 3.924918, 15.824665], [0.630705, 6.111226, 16.276046], [1.896875, 8.18869, 16.892974], [0.630705, 2.671991, 17.567689], [1.886111, 4.810709, 18.140412], [0.630705, 6.917653, 18.692841], [1.893792, 9.00471, 19.327972], [3.156937, 1.13869, 0.33197], [4.424474, 3.249579, 0.932526], [3.159527, 5.33906, 1.52191], [4.424474, 7.457613, 2.098835], [3.158678, 1.981891, 2.700871], [4.424474, 4.071821, 3.328401], [3.1597, 6.176592, 3.862507], [4.424474, 0.736469, 4.468085], [1.893622, 7.435564, 14.377113], [1.925436, 3.122856, 13.461336], [0.630705, 5.158923, 13.99283], [3.118442, 6.660129, 12.321567], [1.843651, 8.888848, 11.905264], [3.151816, 3.619071, 11.390842], [1.877117, 5.582517, 10.52821], [3.159662, 7.699909, 10.075987], [1.900863, 2.29879, 9.625797], [3.164882, 4.348594, 8.836858], [1.893867, 6.407445, 8.147316], [3.159485, 1.043984, 7.828852], [1.90029, 3.038628, 7.201666], [4.424474, 4.93247, 5.741984], [3.161326, 7.020303, 6.123205], [3.159229, 2.789345, 5.103901], [3.195346, 9.43012, 15.112282], [4.424474, 3.971836, 15.87942], [3.146939, 6.104532, 16.399225], [4.424474, 8.191128, 16.930141], [3.157008, 2.679505, 17.575577], [4.424474, 4.817521, 18.178897], [3.157618, 6.927978, 18.735888], [4.424474, 9.013601, 19.339752], [5.692012, 1.13869, 0.33197], [6.95553, 3.245889, 0.912575], [5.689422, 5.33906, 1.52191], [6.953789, 7.454396, 2.093315], [5.690271, 1.981891, 2.700871], [6.954429, 4.069067, 3.317164], [5.689249, 6.176592, 3.862507], [6.95424, 0.735451, 4.466243], [4.424474, 7.291247, 14.518285], [4.424474, 3.424594, 13.527424], [3.082664, 5.239201, 14.152653], [5.730507, 6.660129, 12.321567], [4.424474, 8.893585, 12.306113], [5.697133, 3.619071, 11.390842], [4.424474, 5.585915, 10.553852], [5.689287, 7.699909, 10.075987], [4.424474, 2.288666, 9.644356], [5.684066, 4.348594, 8.836858], [4.424474, 6.423927, 8.172427], [5.689464, 1.043984, 7.828852], [4.424474, 3.032338, 7.200787], [6.953448, 4.929354, 5.729307], [5.687622, 7.020303, 6.123205], [5.68972, 2.789345, 5.103901]]}, "relaxed_by_dft_angstrom": {"symbols": ["Cu", "Cu", "Cu", "Cu", "Cu", "Cu", "Cu", "Cu", "Cu", "Cu", "Cu", "Cu", "Cu", "Cu", "Cu", "Cu", "Cu", "Cu", "Cu", "Cu", "Cu", "Cu", "Cu", "Cu", "Cu", "Cu", "Cu", "Cu", "Cu", "Cu", "Cu", "Cu", "Cu", "Cu", "Cu", "Cu", "Cu", "Cu", "Cu", "Cu", "Cu", "Cu", "Cu", "Cu", "Cu", "Cu", "Cu", "Cu", "Cu", "Cu", "Cu", "Cu", "Cu", "Cu", "Cu", "Cu", "Cu", "Cu", "Cu", "Cu", "Cu", "Cu", "Cu", "Cu", "Cu", "Cu", "Cu", "Cu", "Cu", "Cu", "Cu", "Cu", "Cu", "Cu", "Cu", "Cu", "Cu", "Cu", "Cu", "Cu", "Cu", "Cu", "Cu", "Cu", "Sc", "Cu", "Cu", "Cu", "Cu", "Cu", "Cu", "Cu", "Cu", "Cu", "Cu", "Cu"], "cell": [[7.587539, 0.0, 0.0], [0.0, 7.587539, 0.0], [0.0, 2.402721, 19.598203]], "positions": [[5.652304, 9.441692, 15.115382], [6.964538, 3.925793, 15.823935], [5.702805, 6.10609, 16.403035], [6.952876, 8.193553, 16.892766], [5.692585, 2.681402, 17.574622], [6.963523, 4.81315, 18.142015], [5.691332, 6.930669, 18.734693], [6.955462, 9.007087, 19.329527], [0.630705, 1.131572, 0.320684], [1.894344, 3.244916, 0.913654], [0.630705, 5.331397, 1.503743], [1.895568, 7.453582, 2.095285], [0.630705, 1.976884, 2.691997], [1.894232, 4.06748, 3.315153], [0.630705, 6.172778, 3.848138], [1.894483, 0.729288, 4.465117], [6.952405, 7.44095, 14.386575], [6.920432, 3.127853, 13.453669], [5.767419, 5.246402, 14.16165], [0.630705, 6.779921, 12.291053], [7.011806, 8.895906, 11.88632], [0.630705, 3.597626, 11.395615], [6.971575, 5.582592, 10.532892], [0.630705, 7.693064, 9.999985], [6.948982, 2.290748, 9.613451], [0.630705, 4.336494, 8.835638], [6.954531, 6.405879, 8.154799], [0.630705, 1.04792, 7.784534], [6.949592, 3.039289, 7.202754], [1.894836, 4.923157, 5.716065], [0.630705, 6.997773, 6.110901], [0.630705, 2.785695, 5.098702], [0.630705, 9.443558, 15.135939], [1.884411, 3.925793, 15.823935], [0.630705, 6.110708, 16.275348], [1.896073, 8.193553, 16.892766], [0.630705, 2.674326, 17.564643], [1.885426, 4.81315, 18.142015], [0.630705, 6.919877, 18.691961], [1.893487, 9.007087, 19.329527], [3.156485, 1.138653, 0.331314], [4.424474, 3.248998, 0.934418], [3.159661, 5.338621, 1.520929], [4.424474, 7.457641, 2.101343], [3.158882, 1.979002, 2.704318], [4.424474, 4.071286, 3.327817], [3.160151, 6.175853, 3.865711], [4.424474, 0.731187, 4.469793], [1.896544, 7.44095, 14.386575], [1.928517, 3.127853, 13.453669], [0.630705, 5.165192, 13.99706], [3.108821, 6.6581, 12.32649], [1.837142, 8.895906, 11.88632], [3.147521, 3.607872, 11.37121], [1.877373, 5.582592, 10.532892], [3.159145, 7.696218, 10.07598], [1.899967, 2.290748, 9.613451], [3.165921, 4.347031, 8.842132], [1.894417, 6.405879, 8.154799], [3.161242, 1.040271, 7.829928], [1.899357, 3.039289, 7.202754], [4.424474, 4.926336, 5.733075], [3.161346, 7.012057, 6.128513], [3.159472, 2.789265, 5.101315], [3.196644, 9.441692, 15.115382], [4.424474, 3.977128, 15.877973], [3.146144, 6.10609, 16.403035], [4.424474, 8.196395, 16.931895], [3.156363, 2.681402, 17.574622], [4.424474, 4.818948, 18.18099], [3.157617, 6.930669, 18.734693], [4.424474, 9.016451, 19.341404], [5.692464, 1.138653, 0.331314], [6.954605, 3.244916, 0.913654], [5.689288, 5.338621, 1.520929], [6.95338, 7.453582, 2.095285], [5.690066, 1.979002, 2.704318], [6.954717, 4.06748, 3.315153], [5.688797, 6.175853, 3.865711], [6.954465, 0.729288, 4.465117], [4.424474, 7.291105, 14.538193], [4.424474, 3.450884, 13.517062], [3.081529, 5.246402, 14.16165], [5.740128, 6.6581, 12.32649], [4.424474, 8.891592, 12.33796], [5.701427, 3.607872, 11.37121], [4.424474, 5.582481, 10.565789], [5.689803, 7.696218, 10.07598], [4.424474, 2.2856, 9.635129], [5.683027, 4.347031, 8.842132], [4.424474, 6.425568, 8.183963], [5.687707, 1.040271, 7.829928], [4.424474, 3.031859, 7.203674], [6.954113, 4.923157, 5.716065], [5.687602, 7.012057, 6.128513], [5.689477, 2.789265, 5.101315]]}}, {"cell": "Σ9(221) tilt boundary with one Sc", "site": "in place of one Cu, 0.4 Å from site 4, with like sites only 2.53 Å apart, 15 neighbours at 2.46–3.29 Å and the next at 3.54", "energy_from_the_grain_eV": -0.629, "k_mesh": [4, 4, 2], "energy_eV": -632102.5523647808, "stress_GPa": [[0.0463, -0.0, -0.0], [-0.0, -1.3437, 0.1846], [-0.0, 0.1846, -1.4155]], "total_site_moment_bohr_magnetons": 0.0, "start_made_by": "relaxation in the learned potential PET-OMat", "start_angstrom": {"symbols": ["Cu", "Cu", "Cu", "Cu", "Cu", "Cu", "Cu", "Cu", "Cu", "Cu", "Cu", "Cu", "Cu", "Cu", "Cu", "Cu", "Cu", "Cu", "Cu", "Cu", "Cu", "Cu", "Cu", "Cu", "Cu", "Cu", "Cu", "Cu", "Cu", "Cu", "Cu", "Cu", "Cu", "Cu", "Cu", "Cu", "Cu", "Cu", "Cu", "Cu", "Cu", "Cu", "Cu", "Cu", "Cu", "Cu", "Cu", "Cu", "Cu", "Cu", "Cu", "Cu", "Cu", "Cu", "Cu", "Cu", "Cu", "Cu", "Cu", "Cu", "Cu", "Sc", "Cu", "Cu", "Cu", "Cu", "Cu", "Cu", "Cu", "Cu", "Cu", "Cu", "Cu", "Cu", "Cu", "Cu", "Cu", "Cu", "Cu", "Cu", "Cu", "Cu", "Cu", "Cu", "Cu", "Cu", "Cu", "Cu", "Cu", "Cu", "Cu", "Cu", "Cu", "Cu", "Cu", "Cu"], "cell": [[7.587539, 0.0, 0.0], [0.0, 7.587539, 0.0], [0.0, 2.402721, 19.598203]], "positions": [[5.688492, 9.380247, 15.15044], [6.956662, 3.925121, 15.798679], [5.689189, 6.074927, 16.303951], [6.953072, 8.14705, 16.909391], [5.689549, 2.661385, 17.548598], [6.952884, 4.803486, 18.106902], [5.688489, 6.900568, 18.705092], [6.952985, 8.988483, 19.308235], [0.630705, 1.138182, 0.280803], [1.897014, 3.243949, 0.891095], [0.630705, 5.320846, 1.497085], [1.894417, 7.457161, 2.040012], [0.630705, 2.003194, 2.653204], [1.902258, 4.064751, 3.327539], [0.630705, 6.188292, 3.80746], [1.875285, 0.738087, 4.372323], [6.957872, 7.346299, 14.439212], [6.955268, 3.10138, 13.50575], [5.69066, 5.149094, 14.001547], [0.630705, 6.849454, 12.321202], [6.963, 8.930926, 11.938088], [0.630705, 3.614339, 11.451762], [6.949273, 5.595466, 10.611409], [0.630705, 7.705616, 10.013426], [6.963636, 2.345752, 9.661706], [0.630705, 4.370549, 8.896957], [6.952015, 6.387806, 8.139247], [0.630705, 1.112588, 7.798562], [6.924146, 3.117613, 7.21913], [1.847056, 4.979796, 5.687713], [0.630705, 7.087774, 6.091562], [0.630705, 2.763258, 5.131597], [0.630705, 9.379498, 15.152918], [1.892287, 3.925121, 15.798679], [0.630705, 6.071114, 16.289278], [1.895877, 8.14705, 16.909391], [0.630705, 2.659614, 17.545537], [1.896065, 4.803486, 18.106902], [0.630705, 6.897397, 18.694447], [1.895964, 8.988483, 19.308235], [3.161642, 1.134331, 0.291878], [4.424474, 3.242788, 0.890263], [3.160775, 5.326061, 1.513819], [4.424474, 7.448378, 2.062285], [3.163448, 1.992601, 2.660161], [4.424474, 4.071451, 3.344064], [3.158415, 6.19035, 3.866736], [4.424474, 0.736548, 4.398939], [1.891076, 7.346299, 14.439212], [1.89368, 3.10138, 13.50575], [0.630705, 5.157782, 13.963252], [3.152049, 6.825861, 12.369631], [1.885949, 8.930926, 11.938088], [3.158137, 3.600661, 11.454198], [1.899675, 5.595466, 10.611409], [3.146866, 7.71297, 10.139783], [1.885313, 2.345752, 9.661706], [3.197859, 4.377204, 8.871012], [1.896933, 6.387806, 8.139247], [3.075152, 1.034473, 7.954821], [1.924802, 3.117613, 7.21913], [4.424474, 4.967546, 6.085296], [3.118974, 7.198774, 6.122622], [3.148655, 2.743167, 5.116241], [3.160457, 9.380247, 15.15044], [4.424474, 3.92383, 15.806415], [3.159759, 6.074927, 16.303951], [4.424474, 8.150491, 16.915643], [3.1594, 2.661385, 17.548598], [4.424474, 4.802538, 18.110079], [3.160459, 6.900568, 18.705092], [4.424474, 8.990779, 19.316852], [5.687307, 1.134331, 0.291878], [6.951934, 3.243949, 0.891095], [5.688174, 5.326061, 1.513819], [6.954532, 7.457161, 2.040012], [5.685501, 1.992601, 2.660161], [6.94669, 4.064751, 3.327539], [5.690534, 6.19035, 3.866736], [6.973664, 0.738087, 4.372323], [4.424474, 7.342841, 14.450307], [4.424474, 3.115376, 13.510987], [3.158289, 5.149094, 14.001547], [5.6969, 6.825861, 12.369631], [4.424474, 8.913111, 11.995649], [5.690812, 3.600661, 11.454198], [4.424474, 5.592807, 10.654329], [5.702083, 7.71297, 10.139783], [4.424474, 2.295922, 9.708157], [5.651089, 4.377204, 8.871012], [4.424474, 6.547407, 8.278196], [5.773796, 1.034473, 7.954821], [4.424474, 2.816186, 7.278381], [7.001893, 4.979796, 5.687713], [5.729975, 7.198774, 6.122622], [5.700294, 2.743167, 5.116241]]}, "relaxed_by_dft_angstrom": {"symbols": ["Cu", "Cu", "Cu", "Cu", "Cu", "Cu", "Cu", "Cu", "Cu", "Cu", "Cu", "Cu", "Cu", "Cu", "Cu", "Cu", "Cu", "Cu", "Cu", "Cu", "Cu", "Cu", "Cu", "Cu", "Cu", "Cu", "Cu", "Cu", "Cu", "Cu", "Cu", "Cu", "Cu", "Cu", "Cu", "Cu", "Cu", "Cu", "Cu", "Cu", "Cu", "Cu", "Cu", "Cu", "Cu", "Cu", "Cu", "Cu", "Cu", "Cu", "Cu", "Cu", "Cu", "Cu", "Cu", "Cu", "Cu", "Cu", "Cu", "Cu", "Cu", "Sc", "Cu", "Cu", "Cu", "Cu", "Cu", "Cu", "Cu", "Cu", "Cu", "Cu", "Cu", "Cu", "Cu", "Cu", "Cu", "Cu", "Cu", "Cu", "Cu", "Cu", "Cu", "Cu", "Cu", "Cu", "Cu", "Cu", "Cu", "Cu", "Cu", "Cu", "Cu", "Cu", "Cu", "Cu"], "cell": [[7.587539, 0.0, 0.0], [0.0, 7.587539, 0.0], [0.0, 2.402721, 19.598203]], "positions": [[5.688934, 9.386728, 15.147488], [6.9579, 3.92757, 15.796157], [5.689023, 6.075975, 16.3084], [6.952728, 8.150599, 16.90683], [5.690538, 2.663218, 17.54496], [6.95196, 4.803844, 18.11023], [5.687693, 6.901617, 18.704306], [6.95208, 8.988593, 19.306775], [0.630705, 1.133944, 0.278351], [1.895989, 3.241671, 0.892874], [0.630705, 5.321113, 1.490233], [1.895908, 7.456868, 2.040156], [0.630705, 1.997523, 2.652412], [1.901981, 4.064798, 3.319243], [0.630705, 6.188873, 3.802176], [1.876005, 0.732192, 4.372736], [6.958607, 7.344806, 14.448433], [6.956315, 3.109774, 13.5005], [5.690377, 5.155342, 14.009796], [0.630705, 6.860098, 12.321524], [6.964301, 8.938154, 11.92964], [0.630705, 3.60763, 11.436594], [6.949939, 5.59749, 10.61564], [0.630705, 7.706811, 10.009219], [6.964373, 2.341325, 9.654807], [0.630705, 4.367144, 8.903604], [6.949751, 6.382048, 8.147011], [0.630705, 1.111171, 7.794355], [6.918784, 3.123292, 7.219509], [1.840166, 4.971223, 5.664453], [0.630705, 7.078244, 6.094274], [0.630705, 2.76, 5.126325], [0.630705, 9.385809, 15.152676], [1.891048, 3.92757, 15.796157], [0.630705, 6.070076, 16.291654], [1.896221, 8.150599, 16.90683], [0.630705, 2.660237, 17.54249], [1.896988, 4.803844, 18.11023], [0.630705, 6.897403, 18.690335], [1.896868, 8.988593, 19.306775], [3.16255, 1.133014, 0.291453], [4.424474, 3.241922, 0.891433], [3.161665, 5.325067, 1.511469], [4.424474, 7.446774, 2.068092], [3.164621, 1.988974, 2.660235], [4.424474, 4.069532, 3.338779], [3.157974, 6.18993, 3.867758], [4.424474, 0.737138, 4.407313], [1.890342, 7.344806, 14.448433], [1.892633, 3.109774, 13.5005], [0.630705, 5.165678, 13.96544], [3.150546, 6.8339, 12.37571], [1.884648, 8.938154, 11.92964], [3.156114, 3.59523, 11.442582], [1.89901, 5.59749, 10.61564], [3.146178, 7.712758, 10.144224], [1.884576, 2.341325, 9.654807], [3.199799, 4.372873, 8.883942], [1.899198, 6.382048, 8.147011], [3.074002, 1.028188, 7.958375], [1.930164, 3.123292, 7.219509], [4.424474, 4.964891, 6.119358], [3.111985, 7.197914, 6.126847], [3.144501, 2.748271, 5.107469], [3.160015, 9.386728, 15.147488], [4.424474, 3.923408, 15.802653], [3.159926, 6.075975, 16.3084], [4.424474, 8.156713, 16.914844], [3.158411, 2.663218, 17.54496], [4.424474, 4.802077, 18.10917], [3.161255, 6.901617, 18.704306], [4.424474, 8.994192, 19.3172], [5.686399, 1.133014, 0.291453], [6.95296, 3.241671, 0.892874], [5.687284, 5.325067, 1.511469], [6.95304, 7.456868, 2.040156], [5.684328, 1.988974, 2.660235], [6.946968, 4.064798, 3.319243], [5.690975, 6.18993, 3.867758], [6.972944, 0.732192, 4.372736], [4.424474, 7.343344, 14.459913], [4.424474, 3.124562, 13.504234], [3.158571, 5.155342, 14.009796], [5.698402, 6.8339, 12.37571], [4.424474, 8.919678, 11.991832], [5.692834, 3.59523, 11.442582], [4.424474, 5.593444, 10.664501], [5.702771, 7.712758, 10.144224], [4.424474, 2.287652, 9.705793], [5.64915, 4.372873, 8.883942], [4.424474, 6.548126, 8.300326], [5.774947, 1.028188, 7.958375], [4.424474, 2.797398, 7.281692], [7.008782, 4.971223, 5.664453], [5.736964, 7.197914, 6.126847], [5.704448, 2.748271, 5.107469]]}}, {"cell": "Σ9(221) tilt boundary with one Sc", "site": "in place of one Cu, 0.4 Å from site 9, with like sites only 2.53 Å apart, 13 neighbours at 2.60–2.98 Å and the next at 3.35", "energy_from_the_grain_eV": -0.346, "k_mesh": [4, 4, 2], "energy_eV": -632102.206832548, "stress_GPa": [[-0.1186, -0.0, -0.0], [-0.0, 0.3583, 2.0817], [-0.0, 2.0817, -2.3745]], "total_site_moment_bohr_magnetons": 0.0, "start_made_by": "relaxation in the learned potential PET-OMat", "start_angstrom": {"symbols": ["Cu", "Cu", "Cu", "Cu", "Cu", "Cu", "Cu", "Cu", "Cu", "Cu", "Cu", "Cu", "Cu", "Cu", "Cu", "Cu", "Cu", "Cu", "Cu", "Cu", "Cu", "Cu", "Cu", "Cu", "Cu", "Cu", "Cu", "Cu", "Cu", "Cu", "Cu", "Cu", "Cu", "Cu", "Cu", "Cu", "Cu", "Cu", "Cu", "Cu", "Cu", "Cu", "Cu", "Cu", "Cu", "Cu", "Cu", "Cu", "Cu", "Cu", "Cu", "Cu", "Cu", "Cu", "Cu", "Cu", "Cu", "Cu", "Cu", "Cu", "Cu", "Cu", "Cu", "Cu", "Cu", "Cu", "Cu", "Cu", "Cu", "Cu", "Cu", "Cu", "Cu", "Cu", "Cu", "Cu", "Cu", "Cu", "Cu", "Cu", "Cu", "Cu", "Cu", "Cu", "Cu", "Cu", "Cu", "Cu", "Sc", "Cu", "Cu", "Cu", "Cu", "Cu", "Cu", "Cu"], "cell": [[7.587539, 0.0, 0.0], [0.0, 7.587539, 0.0], [0.0, 2.402721, 19.598203]], "positions": [[5.678039, 9.245119, 15.212673], [6.962006, 3.846349, 15.849924], [5.692678, 6.033966, 16.314741], [6.950272, 8.086056, 16.960804], [5.691081, 2.624643, 17.589627], [6.957558, 4.793126, 18.127937], [5.688817, 6.896092, 18.733646], [6.953643, 9.007493, 19.350016], [0.630704, 1.150436, 0.330514], [1.894499, 3.283131, 0.901441], [0.630704, 5.404844, 1.51446], [1.895882, 7.508598, 2.131204], [0.630704, 2.06337, 2.668541], [1.893129, 4.211556, 3.271395], [0.630704, 6.270411, 3.93611], [1.897619, 0.883923, 4.473673], [6.952615, 7.268884, 14.32924], [6.967402, 2.905943, 13.608608], [5.693858, 5.019457, 14.082798], [0.630704, 6.609516, 12.219461], [6.914532, 8.853419, 11.901138], [0.630704, 3.628123, 11.632203], [6.977597, 5.37809, 10.319796], [0.630704, 7.67995, 10.111088], [6.995247, 2.615086, 9.690873], [0.630704, 4.442813, 8.329125], [6.965303, 6.564684, 8.168448], [0.630704, 1.133832, 8.026666], [6.941668, 2.843472, 7.003719], [1.892249, 5.059218, 5.901502], [0.630704, 7.234213, 6.156998], [0.630704, 2.998728, 4.974815], [0.630704, 9.242141, 15.240952], [1.886941, 3.846349, 15.849924], [0.630704, 6.040082, 16.261108], [1.898675, 8.086056, 16.960804], [0.630704, 2.625517, 17.595189], [1.891389, 4.793126, 18.127937], [0.630704, 6.893906, 18.723018], [1.895304, 9.007493, 19.350016], [3.158971, 1.150227, 0.32794], [4.424474, 3.283008, 0.904095], [3.159835, 5.405189, 1.518174], [4.424474, 7.507917, 2.13124], [3.159483, 2.062143, 2.664714], [4.424474, 4.211461, 3.272676], [3.160962, 6.265914, 3.940915], [4.424474, 0.88345, 4.472357], [1.896332, 7.268884, 14.32924], [1.881545, 2.905943, 13.608608], [0.630704, 5.027549, 13.975908], [3.123894, 6.479746, 12.252508], [1.934415, 8.853419, 11.901138], [3.0894, 3.874039, 11.772066], [1.87135, 5.37809, 10.319796], [3.157812, 7.617083, 10.157696], [1.8537, 2.615086, 9.690873], [3.160712, 4.454248, 8.325804], [1.883644, 6.564684, 8.168448], [3.128562, 1.104013, 8.051959], [1.907279, 2.843472, 7.003719], [4.424474, 5.043565, 5.920611], [3.163433, 7.221202, 6.158522], [3.159626, 3.000409, 4.963429], [3.170908, 9.245119, 15.212673], [4.424474, 3.832839, 15.851404], [3.156269, 6.033966, 16.314741], [4.424474, 8.088549, 16.964289], [3.157866, 2.624643, 17.589627], [4.424474, 4.78844, 18.133273], [3.16013, 6.896092, 18.733646], [4.424474, 9.009798, 19.350133], [5.689976, 1.150227, 0.32794], [6.954448, 3.283131, 0.901441], [5.689112, 5.405189, 1.518174], [6.953065, 7.508598, 2.131204], [5.689464, 2.062143, 2.664714], [6.955818, 4.211556, 3.271395], [5.687985, 6.265914, 3.940915], [6.951328, 0.883923, 4.473673], [4.424474, 7.207084, 14.398077], [4.424474, 2.931396, 13.554075], [3.155089, 5.019457, 14.082798], [5.725053, 6.479746, 12.252508], [4.424474, 8.574061, 12.213775], [5.759547, 3.874039, 11.772066], [4.424474, 5.385573, 10.341391], [5.691135, 7.617083, 10.157696], [4.424474, 2.52989, 9.940881], [5.688235, 4.454248, 8.325804], [4.424474, 6.572632, 8.184264], [5.720385, 1.104013, 8.051959], [4.424474, 2.808948, 7.006269], [6.956698, 5.059218, 5.901502], [5.685514, 7.221202, 6.158522], [5.689321, 3.000409, 4.963429]]}, "relaxed_by_dft_angstrom": {"symbols": ["Cu", "Cu", "Cu", "Cu", "Cu", "Cu", "Cu", "Cu", "Cu", "Cu", "Cu", "Cu", "Cu", "Cu", "Cu", "Cu", "Cu", "Cu", "Cu", "Cu", "Cu", "Cu", "Cu", "Cu", "Cu", "Cu", "Cu", "Cu", "Cu", "Cu", "Cu", "Cu", "Cu", "Cu", "Cu", "Cu", "Cu", "Cu", "Cu", "Cu", "Cu", "Cu", "Cu", "Cu", "Cu", "Cu", "Cu", "Cu", "Cu", "Cu", "Cu", "Cu", "Cu", "Cu", "Cu", "Cu", "Cu", "Cu", "Cu", "Cu", "Cu", "Cu", "Cu", "Cu", "Cu", "Cu", "Cu", "Cu", "Cu", "Cu", "Cu", "Cu", "Cu", "Cu", "Cu", "Cu", "Cu", "Cu", "Cu", "Cu", "Cu", "Cu", "Cu", "Cu", "Cu", "Cu", "Cu", "Cu", "Sc", "Cu", "Cu", "Cu", "Cu", "Cu", "Cu", "Cu"], "cell": [[7.587539, 0.0, 0.0], [0.0, 7.587539, 0.0], [0.0, 2.402721, 19.598203]], "positions": [[5.677685, 9.254604, 15.217473], [6.963664, 3.848684, 15.845876], [5.692728, 6.033894, 16.320095], [6.949155, 8.090442, 16.962383], [5.691636, 2.627576, 17.589277], [6.957986, 4.794244, 18.128401], [5.688717, 6.896928, 18.733409], [6.954378, 9.008813, 19.35118], [0.630704, 1.148202, 0.330836], [1.894927, 3.281126, 0.904509], [0.630704, 5.399074, 1.513508], [1.896203, 7.506255, 2.133241], [0.630704, 2.059496, 2.671327], [1.894072, 4.205312, 3.273254], [0.630704, 6.263152, 3.930979], [1.895985, 0.875479, 4.472313], [6.951556, 7.268806, 14.341002], [6.969099, 2.900142, 13.60644], [5.692993, 5.021701, 14.088996], [0.630704, 6.641003, 12.219609], [6.902862, 8.881401, 11.865911], [0.630704, 3.623019, 11.623112], [6.981551, 5.379226, 10.31725], [0.630704, 7.683298, 10.099177], [7.004447, 2.621284, 9.671109], [0.630704, 4.451367, 8.323826], [6.96266, 6.563744, 8.164533], [0.630704, 1.125742, 8.009349], [6.940623, 2.848445, 7.012799], [1.894385, 5.052246, 5.892708], [0.630704, 7.215209, 6.15089], [0.630704, 2.996552, 4.978999], [0.630704, 9.244228, 15.243934], [1.885283, 3.848684, 15.845876], [0.630704, 6.041319, 16.257957], [1.899792, 8.090442, 16.962383], [0.630704, 2.627594, 17.592471], [1.890961, 4.794244, 18.128401], [0.630704, 6.894761, 18.720519], [1.894569, 9.008813, 19.35118], [3.159075, 1.148882, 0.328428], [4.424474, 3.282404, 0.910355], [3.158671, 5.401937, 1.518017], [4.424474, 7.50409, 2.132538], [3.159999, 2.05767, 2.668215], [4.424474, 4.207501, 3.275272], [3.161166, 6.259723, 3.941385], [4.424474, 0.874578, 4.471827], [1.897391, 7.268806, 14.341002], [1.879848, 2.900142, 13.60644], [0.630704, 5.03095, 13.964188], [3.119584, 6.47885, 12.255526], [1.946085, 8.881401, 11.865911], [3.079049, 3.902269, 11.78578], [1.867396, 5.379226, 10.31725], [3.155241, 7.603022, 10.153821], [1.8445, 2.621284, 9.671109], [3.161129, 4.456392, 8.32698], [1.886287, 6.563744, 8.164533], [3.12898, 1.103824, 8.052368], [1.908324, 2.848445, 7.012799], [4.424474, 5.03969, 5.920663], [3.162009, 7.212515, 6.155526], [3.160345, 2.994215, 4.966835], [3.171263, 9.254604, 15.217473], [4.424474, 3.832554, 15.851418], [3.156219, 6.033894, 16.320095], [4.424474, 8.094407, 16.965467], [3.157311, 2.627576, 17.589277], [4.424474, 4.791409, 18.137606], [3.160231, 6.896928, 18.733409], [4.424474, 9.010647, 19.351098], [5.689872, 1.148882, 0.328428], [6.95402, 3.281126, 0.904509], [5.690276, 5.401937, 1.518017], [6.952745, 7.506255, 2.133241], [5.688948, 2.05767, 2.668215], [6.954875, 4.205312, 3.273254], [5.687781, 6.259723, 3.941385], [6.952962, 0.875479, 4.472313], [4.424474, 7.208234, 14.413805], [4.424474, 2.930716, 13.543214], [3.155954, 5.021701, 14.088996], [5.729363, 6.47885, 12.255526], [4.424474, 8.549537, 12.240956], [5.769898, 3.902269, 11.78578], [4.424474, 5.392301, 10.339929], [5.693706, 7.603022, 10.153821], [4.424474, 2.520936, 9.980909], [5.687818, 4.456392, 8.32698], [4.424474, 6.569604, 8.177466], [5.719967, 1.103824, 8.052368], [4.424474, 2.8162, 7.015544], [6.954563, 5.052246, 5.892708], [5.686938, 7.212515, 6.155526], [5.688602, 2.994215, 4.966835]]}}, {"cell": "clean Σ5(100) twist boundary", "dft_version": "0.2.0", "k_mesh": [4, 4, 2], "energy_eV": -663116.5369925527, "stress_GPa": [[1.9178, -0.0, -0.0], [-0.0, 1.9178, -0.0], [-0.0, -0.0, 0.3681]], "total_site_moment_bohr_magnetons": 0.0, "start_made_by": "relaxation in the learned potential PET-OMat", "start_angstrom": {"symbols": ["Cu", "Cu", "Cu", "Cu", "Cu", "Cu", "Cu", "Cu", "Cu", "Cu", "Cu", "Cu", "Cu", "Cu", "Cu", "Cu", "Cu", "Cu", "Cu", "Cu", "Cu", "Cu", "Cu", "Cu", "Cu", "Cu", "Cu", "Cu", "Cu", "Cu", "Cu", "Cu", "Cu", "Cu", "Cu", "Cu", "Cu", "Cu", "Cu", "Cu", "Cu", "Cu", "Cu", "Cu", "Cu", "Cu", "Cu", "Cu", "Cu", "Cu", "Cu", "Cu", "Cu", "Cu", "Cu", "Cu", "Cu", "Cu", "Cu", "Cu", "Cu", "Cu", "Cu", "Cu", "Cu", "Cu", "Cu", "Cu", "Cu", "Cu", "Cu", "Cu", "Cu", "Cu", "Cu", "Cu", "Cu", "Cu", "Cu", "Cu", "Cu", "Cu", "Cu", "Cu", "Cu", "Cu", "Cu", "Cu", "Cu", "Cu", "Cu", "Cu", "Cu", "Cu", "Cu", "Cu", "Cu", "Cu", "Cu", "Cu"], "cell": [[7.587539, -2.52918, 0.0], [2.52918, 7.587539, 0.0], [0.0, 0.0, 18.470154]], "positions": [[7.261656, 2.404228, 14.941692], [2.287667, 2.34322, 14.941692], [2.275986, 4.945088, 14.718425], [9.851844, 5.017777, 14.941692], [7.407034, -0.10159, 14.941692], [8.618643, 3.662441, 16.676034], [3.520868, 3.698556, 16.676034], [6.051698, 1.131611, 16.676034], [1.011396, 1.151319, 16.74681], [8.616992, 1.171027, 16.676034], [9.851674, 4.936952, 0.010568], [7.326209, -0.10142, 0.010568], [7.342481, 2.404058, 0.010568], [2.287837, 2.424045, 0.010568], [2.275986, 4.945088, 0.010568], [1.011396, 1.151319, 1.74448], [8.616992, 1.171027, 1.815255], [8.618643, 3.662441, 1.815255], [3.520868, 3.698556, 1.815255], [6.051698, 1.131611, 1.815255], [2.287667, 2.34322, 3.549598], [2.275986, 4.945088, 3.772865], [4.793484, 2.488598, 3.549598], [7.407034, -0.10159, 3.549598], [7.261656, 2.404228, 3.549598], [8.144241, 2.110033, 12.784675], [2.581862, 3.225805, 12.784675], [9.557648, 4.135192, 12.784675], [6.524449, 0.192605, 12.784675], [1.011396, 1.151319, 13.007942], [2.275986, 4.945088, 10.979556], [4.32593, 3.430202, 11.050332], [6.320052, 1.936674, 11.050332], [8.348638, 0.365964, 11.050332], [7.81358, 3.930795, 11.050332], [6.58921, 0.144246, 9.245645], [1.011396, 1.151319, 9.245645], [8.07948, 2.158392, 9.245645], [2.533503, 3.161043, 9.245645], [9.606008, 4.199954, 9.245645], [8.348638, 0.365964, 7.440958], [2.755221, 1.401616, 7.440958], [2.275986, 4.945088, 7.511734], [4.32593, 3.430202, 7.440958], [6.320052, 1.936674, 7.440958], [2.581862, 3.225805, 5.706615], [9.557648, 4.135192, 5.706615], [6.524449, 0.192605, 5.706615], [1.011396, 1.151319, 5.483348], [8.144241, 2.110033, 5.706615], [2.203297, -0.124952, 14.941692], [7.346026, 4.872399, 14.941692], [4.805165, -0.113271, 14.718425], [4.793484, 2.488598, 14.941692], [4.877854, 4.956769, 14.941692], [3.560284, 1.133261, 16.676034], [6.050047, -1.359803, 16.676034], [3.522518, 6.18997, 16.676034], [6.069755, 3.680498, 16.74681], [6.087813, 6.229386, 16.676034], [4.793315, 2.407773, 0.010568], [4.797029, 4.956939, 0.010568], [2.284122, -0.125121, 0.010568], [7.346196, 4.953224, 0.010568], [4.805165, -0.113271, 0.010568], [6.069755, 3.680498, 1.74448], [6.087813, 6.229386, 1.815255], [3.560284, 1.133261, 1.815255], [6.050047, -1.359803, 1.815255], [3.522518, 6.18997, 1.815255], [7.346026, 4.872399, 3.549598], [4.805165, -0.113271, 3.772865], [9.851844, 5.017777, 3.549598], [4.877854, 4.956769, 3.549598], [2.203297, -0.124952, 3.549598], [3.085882, -0.419147, 12.784675], [7.640221, 5.754985, 12.784675], [4.499289, 1.606012, 12.784675], [3.995269, 5.250964, 12.784675], [6.069755, 3.680498, 13.007942], [4.805165, -0.113271, 10.979556], [6.85511, -1.628157, 11.050332], [3.790872, 6.995033, 11.050332], [5.819459, 5.424323, 11.050332], [2.755221, 1.401616, 11.050332], [4.060031, 5.202605, 9.245645], [6.069755, 3.680498, 9.245645], [3.021121, -0.370788, 9.245645], [7.591862, 5.690223, 9.245645], [4.547649, 1.670774, 9.245645], [5.819459, 5.424323, 7.440958], [7.81358, 3.930795, 7.440958], [4.805165, -0.113271, 7.511734], [6.85511, -1.628157, 7.440958], [3.790872, 6.995033, 7.440958], [7.640221, 5.754985, 5.706615], [4.499289, 1.606012, 5.706615], [3.995269, 5.250964, 5.706615], [6.069755, 3.680498, 5.483348], [3.085882, -0.419147, 5.706615]]}, "relaxed_by_dft_angstrom": {"symbols": ["Cu", "Cu", "Cu", "Cu", "Cu", "Cu", "Cu", "Cu", "Cu", "Cu", "Cu", "Cu", "Cu", "Cu", "Cu", "Cu", "Cu", "Cu", "Cu", "Cu", "Cu", "Cu", "Cu", "Cu", "Cu", "Cu", "Cu", "Cu", "Cu", "Cu", "Cu", "Cu", "Cu", "Cu", "Cu", "Cu", "Cu", "Cu", "Cu", "Cu", "Cu", "Cu", "Cu", "Cu", "Cu", "Cu", "Cu", "Cu", "Cu", "Cu", "Cu", "Cu", "Cu", "Cu", "Cu", "Cu", "Cu", "Cu", "Cu", "Cu", "Cu", "Cu", "Cu", "Cu", "Cu", "Cu", "Cu", "Cu", "Cu", "Cu", "Cu", "Cu", "Cu", "Cu", "Cu", "Cu", "Cu", "Cu", "Cu", "Cu", "Cu", "Cu", "Cu", "Cu", "Cu", "Cu", "Cu", "Cu", "Cu", "Cu", "Cu", "Cu", "Cu", "Cu", "Cu", "Cu", "Cu", "Cu", "Cu", "Cu"], "cell": [[7.587539, -2.52918, 0.0], [2.52918, 7.587539, 0.0], [0.0, 0.0, 18.470154]], "positions": [[7.261656, 2.404228, 14.941692], [2.287667, 2.34322, 14.941692], [2.275986, 4.945088, 14.718425], [9.851844, 5.017777, 14.941692], [7.407034, -0.10159, 14.941692], [8.618643, 3.662441, 16.676035], [3.520868, 3.698556, 16.676035], [6.051698, 1.131611, 16.676035], [1.011396, 1.151319, 16.74681], [8.616992, 1.171027, 16.676035], [9.851674, 4.936952, 0.010568], [7.326209, -0.10142, 0.010568], [7.342481, 2.404058, 0.010568], [2.287836, 2.424045, 0.010568], [2.275986, 4.945088, 0.010568], [1.011396, 1.151319, 1.744479], [8.616992, 1.171027, 1.815255], [8.618643, 3.662441, 1.815255], [3.520868, 3.698556, 1.815255], [6.051698, 1.131611, 1.815255], [2.287667, 2.34322, 3.549598], [2.275986, 4.945088, 3.772865], [4.793484, 2.488598, 3.549598], [7.407034, -0.10159, 3.549598], [7.261656, 2.404228, 3.549598], [8.144241, 2.110032, 12.784675], [2.581862, 3.225805, 12.784675], [9.557649, 4.135192, 12.784675], [6.524449, 0.192605, 12.784675], [1.011396, 1.151319, 13.007942], [2.275986, 4.945088, 10.979556], [4.32593, 3.430202, 11.050332], [6.320052, 1.936674, 11.050332], [8.348638, 0.365964, 11.050332], [7.81358, 3.930795, 11.050332], [6.58921, 0.144246, 9.245645], [1.011396, 1.151319, 9.245645], [8.07948, 2.158392, 9.245645], [2.533503, 3.161043, 9.245645], [9.606008, 4.199954, 9.245645], [8.348638, 0.365964, 7.440958], [2.755221, 1.401616, 7.440958], [2.275986, 4.945088, 7.511733], [4.32593, 3.430202, 7.440958], [6.320052, 1.936674, 7.440958], [2.581862, 3.225805, 5.706615], [9.557649, 4.135192, 5.706615], [6.524449, 0.192605, 5.706615], [1.011396, 1.151319, 5.483348], [8.144241, 2.110032, 5.706615], [2.203297, -0.124952, 14.941692], [7.346026, 4.872399, 14.941692], [4.805165, -0.113271, 14.718425], [4.793484, 2.488598, 14.941692], [4.877854, 4.956769, 14.941692], [3.560283, 1.133261, 16.676035], [6.050047, -1.359803, 16.676035], [3.522518, 6.18997, 16.676035], [6.069755, 3.680498, 16.74681], [6.087813, 6.229386, 16.676035], [4.793315, 2.407773, 0.010568], [4.797029, 4.956939, 0.010568], [2.284122, -0.125122, 0.010568], [7.346196, 4.953224, 0.010568], [4.805165, -0.113271, 0.010568], [6.069755, 3.680498, 1.744479], [6.087813, 6.229386, 1.815255], [3.560283, 1.133261, 1.815255], [6.050047, -1.359803, 1.815255], [3.522518, 6.18997, 1.815255], [7.346026, 4.872399, 3.549598], [4.805165, -0.113271, 3.772865], [9.851844, 5.017777, 3.549598], [4.877854, 4.956769, 3.549598], [2.203297, -0.124952, 3.549598], [3.085882, -0.419147, 12.784675], [7.640221, 5.754985, 12.784675], [4.499289, 1.606012, 12.784675], [3.995269, 5.250964, 12.784675], [6.069755, 3.680498, 13.007942], [4.805165, -0.113271, 10.979556], [6.85511, -1.628158, 11.050332], [3.790872, 6.995033, 11.050332], [5.819459, 5.424323, 11.050332], [2.755221, 1.401616, 11.050332], [4.060031, 5.202605, 9.245645], [6.069755, 3.680498, 9.245645], [3.02112, -0.370788, 9.245645], [7.591862, 5.690223, 9.245645], [4.547648, 1.670774, 9.245645], [5.819459, 5.424323, 7.440958], [7.81358, 3.930795, 7.440958], [4.805165, -0.113271, 7.511733], [6.85511, -1.628158, 7.440958], [3.790872, 6.995033, 7.440958], [7.640221, 5.754985, 5.706615], [4.499289, 1.606012, 5.706615], [3.995269, 5.250964, 5.706615], [6.069755, 3.680498, 5.483348], [3.085882, -0.419147, 5.706615]]}}, {"cell": "Σ5(100) twist boundary with one Sc", "site": "in place of one Cu, 0.2 Å from site 4, 12 neighbours at 2.70–2.72 Å and the next at 3.43", "energy_from_the_grain_eV": -0.787, "k_mesh": [4, 4, 2], "energy_eV": -658626.8555054803, "stress_GPa": [[0.3766, 0.0, 0.0], [0.0, 0.3766, -0.0], [0.0, -0.0, -0.7526]], "total_site_moment_bohr_magnetons": 0.0, "start_made_by": "relaxation in the learned potential PET-OMat", "start_angstrom": {"symbols": ["Cu", "Cu", "Cu", "Cu", "Cu", "Cu", "Cu", "Cu", "Cu", "Cu", "Cu", "Cu", "Cu", "Cu", "Cu", "Cu", "Cu", "Cu", "Cu", "Cu", "Cu", "Cu", "Cu", "Cu", "Cu", "Cu", "Cu", "Cu", "Cu", "Cu", "Cu", "Cu", "Cu", "Cu", "Cu", "Cu", "Cu", "Cu", "Cu", "Cu", "Cu", "Cu", "Cu", "Cu", "Cu", "Cu", "Cu", "Cu", "Cu", "Cu", "Cu", "Cu", "Cu", "Cu", "Cu", "Cu", "Cu", "Cu", "Cu", "Cu", "Cu", "Cu", "Cu", "Cu", "Cu", "Cu", "Cu", "Cu", "Cu", "Cu", "Cu", "Cu", "Cu", "Cu", "Cu", "Cu", "Cu", "Cu", "Cu", "Cu", "Cu", "Cu", "Cu", "Cu", "Cu", "Cu", "Cu", "Cu", "Cu", "Cu", "Cu", "Cu", "Sc", "Cu", "Cu", "Cu", "Cu", "Cu", "Cu", "Cu"], "cell": [[7.587539, -2.52918, 0.0], [2.52918, 7.587539, 0.0], [0.0, 0.0, 18.470154]], "positions": [[7.255805, 2.412401, 14.975454], [2.283679, 2.340119, 14.975454], [2.276703, 4.948557, 14.750235], [9.857266, 5.027815, 14.975454], [7.405044, -0.092515, 14.969501], [8.62306, 3.667369, 16.695416], [3.517885, 3.700564, 16.695416], [6.049439, 1.133847, 16.700904], [1.012113, 1.154787, 16.765753], [8.61625, 1.178195, 16.695416], [9.858125, 4.939563, 0.019411], [7.330709, -0.098216, 0.022142], [7.344056, 2.41326, 0.019411], [2.28282, 2.42837, 0.019411], [2.276703, 4.948557, 0.027404], [1.012113, 1.154787, 1.766966], [8.608769, 1.173786, 1.818], [8.618651, 3.67485, 1.818], [3.522294, 3.693083, 1.818], [6.067903, 1.154111, 1.807418], [2.254703, 2.382211, 3.524729], [2.276703, 4.948557, 3.771663], [4.774761, 2.483048, 3.617279], [7.398733, -0.078681, 3.617279], [7.297896, 2.441377, 3.524729], [8.146715, 2.099546, 12.835175], [2.596534, 3.231029, 12.835175], [9.544411, 4.136904, 12.835175], [6.521239, 0.191129, 12.815749], [1.012113, 1.154787, 13.047673], [2.276703, 4.948557, 11.035054], [4.324038, 3.44399, 11.111163], [6.324516, 1.940594, 11.094868], [8.359676, 0.372042, 11.111163], [7.816907, 3.923943, 11.111163], [6.60381, 0.160047, 9.294778], [1.012113, 1.154787, 9.319995], [8.096915, 2.186038, 9.289796], [2.510042, 3.18123, 9.289796], [9.630903, 4.186704, 9.289796], [8.200423, 0.425265, 7.403663], [2.617158, 1.468843, 7.515224], [2.276703, 4.948557, 7.54451], [4.270815, 3.284737, 7.403663], [6.384529, 2.078923, 7.515224], [2.443438, 3.248139, 5.726988], [9.697507, 4.119794, 5.726988], [6.051852, 1.151274, 5.285593], [1.012113, 1.154787, 5.508951], [8.163825, 2.252642, 5.726988], [2.206722, -0.12709, 14.969501], [7.35235, 4.878576, 14.969501], [4.805883, -0.109803, 14.746618], [4.788595, 2.489358, 14.969501], [4.885141, 4.955533, 14.975454], [3.562233, 1.133754, 16.700904], [6.049533, -1.353359, 16.700904], [3.524696, 6.189739, 16.695416], [6.070473, 3.683967, 16.765753], [6.091507, 6.234086, 16.700904], [4.794296, 2.415023, 0.022142], [4.79689, 4.954674, 0.019411], [2.281057, -0.121389, 0.022142], [7.34665, 4.952911, 0.022142], [4.805883, -0.109803, 0.037901], [6.070473, 3.683967, 1.766966], [6.073043, 6.213823, 1.807418], [3.541969, 1.152218, 1.807418], [6.069796, -1.371823, 1.807418], [3.532177, 6.194148, 1.818], [7.366184, 4.884886, 3.617279], [4.805883, -0.109803, 3.555484], [9.886243, 4.985723, 3.524729], [4.843049, 4.926556, 3.524729], [2.213032, -0.140924, 3.617279], [3.090527, -0.410734, 12.815749], [7.635994, 5.76238, 12.815749], [4.504951, 1.605554, 12.815749], [3.994231, 5.268388, 12.835175], [6.070473, 3.683967, 13.047673], [4.805883, -0.109803, 11.003798], [6.856279, -1.628436, 11.094868], [3.78127, 6.995892, 11.111163], [5.81643, 5.42734, 11.094868], [2.755486, 1.40883, 11.094868], [4.044031, 5.181896, 9.289796], [6.070473, 3.683967, 9.319995], [3.007956, -0.379652, 9.294778], [7.604912, 5.679809, 9.294778], [4.536033, 1.688124, 9.294778], [5.756417, 5.289011, 7.515224], [7.870131, 4.083197, 7.403663], [4.805883, -0.109803, 7.30365], [6.994608, -1.688449, 7.515224], [3.940523, 6.942668, 7.403663], [8.59614, 6.231767, 5.285593], [3.544806, 1.136166, 5.285593], [3.977121, 5.115292, 5.726988], [6.070473, 3.683967, 5.508951], [3.559914, -1.37088, 5.285593]]}, "relaxed_by_dft_angstrom": {"symbols": ["Cu", "Cu", "Cu", "Cu", "Cu", "Cu", "Cu", "Cu", "Cu", "Cu", "Cu", "Cu", "Cu", "Cu", "Cu", "Cu", "Cu", "Cu", "Cu", "Cu", "Cu", "Cu", "Cu", "Cu", "Cu", "Cu", "Cu", "Cu", "Cu", "Cu", "Cu", "Cu", "Cu", "Cu", "Cu", "Cu", "Cu", "Cu", "Cu", "Cu", "Cu", "Cu", "Cu", "Cu", "Cu", "Cu", "Cu", "Cu", "Cu", "Cu", "Cu", "Cu", "Cu", "Cu", "Cu", "Cu", "Cu", "Cu", "Cu", "Cu", "Cu", "Cu", "Cu", "Cu", "Cu", "Cu", "Cu", "Cu", "Cu", "Cu", "Cu", "Cu", "Cu", "Cu", "Cu", "Cu", "Cu", "Cu", "Cu", "Cu", "Cu", "Cu", "Cu", "Cu", "Cu", "Cu", "Cu", "Cu", "Cu", "Cu", "Cu", "Cu", "Sc", "Cu", "Cu", "Cu", "Cu", "Cu", "Cu", "Cu"], "cell": [[7.587539, -2.52918, 0.0], [2.52918, 7.587539, 0.0], [0.0, 0.0, 18.470154]], "positions": [[7.258327, 2.411136, 14.974049], [2.284944, 2.342641, 14.974049], [2.276703, 4.948557, 14.750487], [9.856002, 5.025292, 14.974049], [7.404514, -0.095367, 14.972459], [8.620182, 3.666471, 16.694192], [3.520764, 3.701463, 16.694192], [6.049352, 1.135644, 16.702153], [1.012113, 1.154787, 16.768121], [8.617148, 1.175316, 16.694192], [9.85686, 4.938849, 0.017096], [7.331028, -0.095677, 0.023461], [7.34477, 2.411994, 0.017096], [2.284086, 2.429085, 0.017096], [2.276703, 4.948557, 0.024034], [1.012113, 1.154787, 1.763594], [8.609637, 1.174255, 1.814775], [8.61912, 3.673982, 1.814775], [3.521825, 3.693952, 1.814775], [6.067727, 1.155863, 1.806557], [2.255046, 2.385683, 3.523856], [2.276703, 4.948557, 3.770687], [4.779962, 2.477968, 3.605345], [7.393653, -0.083882, 3.605345], [7.301369, 2.441034, 3.523856], [8.147047, 2.100849, 12.83509], [2.595231, 3.231362, 12.83509], [9.545715, 4.136572, 12.83509], [6.521872, 0.192388, 12.820242], [1.012113, 1.154787, 13.042278], [2.276703, 4.948557, 11.029936], [4.320361, 3.445046, 11.1124], [6.321547, 1.938487, 11.098371], [8.360731, 0.375719, 11.1124], [7.820585, 3.922888, 11.1124], [6.608094, 0.164425, 9.301843], [1.012113, 1.154787, 9.326798], [8.092924, 2.189881, 9.288675], [2.506199, 3.177238, 9.288675], [9.634746, 4.190695, 9.288675], [8.193367, 0.433709, 7.410294], [2.601196, 1.46918, 7.512806], [2.276703, 4.948557, 7.550015], [4.262371, 3.277681, 7.410294], [6.384865, 2.094884, 7.512806], [2.432531, 3.24817, 5.731634], [9.708415, 4.119763, 5.731634], [6.059629, 1.15129, 5.278983], [1.012113, 1.154787, 5.501445], [8.163856, 2.263549, 5.731634], [2.207251, -0.124238, 14.972459], [7.349498, 4.879105, 14.972459], [4.805883, -0.109803, 14.749618], [4.791447, 2.488829, 14.972459], [4.882619, 4.956797, 14.974049], [3.560436, 1.133667, 16.702153], [6.05133, -1.353272, 16.702153], [3.523797, 6.192617, 16.694192], [6.070473, 3.683967, 16.768121], [6.091593, 6.232289, 16.702153], [4.791757, 2.415342, 0.023461], [4.796176, 4.955939, 0.017096], [2.280738, -0.123928, 0.023461], [7.349188, 4.952592, 0.023461], [4.805883, -0.109803, 0.038483], [6.070473, 3.683967, 1.763594], [6.073219, 6.212071, 1.806557], [3.540217, 1.152041, 1.806557], [6.071548, -1.371647, 1.806557], [3.531308, 6.193679, 1.814775], [7.360983, 4.889966, 3.605345], [4.805883, -0.109803, 3.556284], [9.8859, 4.982251, 3.523856], [4.839577, 4.926899, 3.523856], [2.218113, -0.135723, 3.605345], [3.089894, -0.411994, 12.820242], [7.637254, 5.761747, 12.820242], [4.503692, 1.606186, 12.820242], [3.993898, 5.267084, 12.83509], [6.070473, 3.683967, 13.042278], [4.805883, -0.109803, 11.007528], [6.854173, -1.625467, 11.098371], [3.780215, 6.992214, 11.1124], [5.819398, 5.429447, 11.098371], [2.757593, 1.405862, 11.098371], [4.048022, 5.178053, 9.288675], [6.070473, 3.683967, 9.326798], [3.003671, -0.384031, 9.301843], [7.609291, 5.675525, 9.301843], [4.531655, 1.692409, 9.301843], [5.75608, 5.27305, 7.512806], [7.878574, 4.090252, 7.410294], [4.805883, -0.109803, 7.309328], [7.010569, -1.688785, 7.512806], [3.947579, 6.934225, 7.410294], [8.596155, 6.22399, 5.278983], [3.54479, 1.143944, 5.278983], [3.97709, 5.104384, 5.731634], [6.070473, 3.683967, 5.501445], [3.552136, -1.370895, 5.278983]]}}, {"cell": "Σ5(100) twist boundary with one Sc", "site": "in place of one Cu, 0.0 Å from site 2, 12 neighbours at 2.69–2.74 Å and the next at 3.43", "energy_from_the_grain_eV": -0.73, "k_mesh": [4, 4, 2], "energy_eV": -658626.7929031575, "stress_GPa": [[0.854, 0.0, 0.0], [0.0, 0.854, -0.0], [0.0, -0.0, -0.8568]], "total_site_moment_bohr_magnetons": 0.0, "start_made_by": "relaxation in the learned potential PET-OMat", "start_angstrom": {"symbols": ["Cu", "Cu", "Cu", "Cu", "Cu", "Cu", "Cu", "Cu", "Cu", "Cu", "Cu", "Cu", "Cu", "Cu", "Cu", "Cu", "Cu", "Cu", "Cu", "Cu", "Cu", "Sc", "Cu", "Cu", "Cu", "Cu", "Cu", "Cu", "Cu", "Cu", "Cu", "Cu", "Cu", "Cu", "Cu", "Cu", "Cu", "Cu", "Cu", "Cu", "Cu", "Cu", "Cu", "Cu", "Cu", "Cu", "Cu", "Cu", "Cu", "Cu", "Cu", "Cu", "Cu", "Cu", "Cu", "Cu", "Cu", "Cu", "Cu", "Cu", "Cu", "Cu", "Cu", "Cu", "Cu", "Cu", "Cu", "Cu", "Cu", "Cu", "Cu", "Cu", "Cu", "Cu", "Cu", "Cu", "Cu", "Cu", "Cu", "Cu", "Cu", "Cu", "Cu", "Cu", "Cu", "Cu", "Cu", "Cu", "Cu", "Cu", "Cu", "Cu", "Cu", "Cu", "Cu", "Cu", "Cu", "Cu", "Cu", "Cu"], "cell": [[7.587539, -2.52918, 0.0], [2.52918, 7.587539, 0.0], [0.0, 0.0, 18.470154]], "positions": [[7.262967, 2.406515, 14.936781], [2.289565, 2.347282, 14.936781], [2.276703, 4.948557, 14.719785], [9.85138, 5.020652, 14.936781], [7.413268, -0.099359, 14.931427], [8.620459, 3.666463, 16.667834], [3.520485, 3.701472, 16.667834], [6.052772, 1.129508, 16.652029], [1.012113, 1.154788, 16.72922], [8.617156, 1.175595, 16.667834], [9.854945, 4.953355, -0.016694], [7.311529, -0.104121, -0.022283], [7.330264, 2.41008, -0.016694], [2.286, 2.414579, -0.016694], [2.276703, 4.948557, 0.001191], [1.012113, 1.154788, 1.725199], [8.587982, 1.157472, 1.755018], [8.602336, 3.695637, 1.755018], [3.538608, 3.672298, 1.755018], [6.029411, 1.144649, 1.804812], [2.265344, 2.22789, 3.569057], [2.276703, 4.948557, 3.780378], [4.69534, 2.511505, 3.566628], [7.42719, 0.00074, 3.566628], [7.143574, 2.430736, 3.569057], [8.147639, 2.113884, 12.788831], [2.582196, 3.231954, 12.788831], [9.558749, 4.13598, 12.788831], [6.523481, 0.202383, 12.787466], [1.012113, 1.154788, 13.010174], [2.276703, 4.948557, 10.988198], [4.323259, 3.434978, 11.061722], [6.320833, 1.946825, 11.066295], [8.350663, 0.372821, 11.061722], [7.817686, 3.932956, 11.061722], [6.589032, 0.155574, 9.279135], [1.012113, 1.154788, 9.269821], [8.085343, 2.162491, 9.257481], [2.533589, 3.169658, 9.257481], [9.607356, 4.198276, 9.257481], [8.34485, 0.362665, 7.472353], [2.767021, 1.385238, 7.490643], [2.276703, 4.948557, 7.500161], [4.333415, 3.429165, 7.472353], [6.300922, 1.929059, 7.490643], [2.573623, 3.167197, 5.763435], [9.567322, 4.200738, 5.763435], [6.520396, 0.179446, 5.729849], [1.012113, 1.154788, 5.523818], [8.082881, 2.122457, 5.763435], [2.198497, -0.120246, 14.931427], [7.345506, 4.870351, 14.931427], [4.805882, -0.109802, 14.7099], [4.795439, 2.497583, 14.931427], [4.877978, 4.961419, 14.936781], [3.566572, 1.137087, 16.652029], [6.045193, -1.356692, 16.652029], [3.523788, 6.19234, 16.667834], [6.070472, 3.683967, 16.72922], [6.088173, 6.238426, 16.652029], [4.800201, 2.395844, -0.022283], [4.810681, 4.957854, -0.016694], [2.300236, -0.115484, -0.022283], [7.340744, 4.97209, -0.022283], [4.805882, -0.109802, -0.007975], [6.070472, 3.683967, 1.725199], [6.111534, 6.223286, 1.804812], [3.551431, 1.113726, 1.804812], [6.060333, -1.333331, 1.804812], [3.552962, 6.210463, 1.755018], [7.445604, 4.856429, 3.566628], [4.805882, -0.109802, 3.77637], [9.875601, 5.140045, 3.569057], [4.99737, 4.937198, 3.569057], [2.184574, -0.220344, 3.566628], [3.088284, -0.421987, 12.787466], [7.647247, 5.760138, 12.787466], [4.493697, 1.607796, 12.787466], [3.993306, 5.25405, 12.788831], [6.070472, 3.683967, 13.010174], [4.805882, -0.109802, 10.994479], [6.86251, -1.624753, 11.066295], [3.790282, 6.995113, 11.061722], [5.820112, 5.421109, 11.066295], [2.749255, 1.405148, 11.066295], [4.055602, 5.205443, 9.257481], [6.070472, 3.683967, 9.269821], [3.022733, -0.375179, 9.279135], [7.600439, 5.694587, 9.279135], [4.540506, 1.673347, 9.279135], [5.840022, 5.438876, 7.490643], [7.80753, 3.938769, 7.472353], [4.805882, -0.109802, 7.541675], [6.844743, -1.604842, 7.490643], [3.796095, 7.005269, 7.472353], [7.624311, 5.763223, 5.729849], [4.516634, 1.604712, 5.729849], [4.058063, 5.245477, 5.763435], [6.070472, 3.683967, 5.523818], [3.091368, -0.399051, 5.729849]]}, "relaxed_by_dft_angstrom": {"symbols": ["Cu", "Cu", "Cu", "Cu", "Cu", "Cu", "Cu", "Cu", "Cu", "Cu", "Cu", "Cu", "Cu", "Cu", "Cu", "Cu", "Cu", "Cu", "Cu", "Cu", "Cu", "Sc", "Cu", "Cu", "Cu", "Cu", "Cu", "Cu", "Cu", "Cu", "Cu", "Cu", "Cu", "Cu", "Cu", "Cu", "Cu", "Cu", "Cu", "Cu", "Cu", "Cu", "Cu", "Cu", "Cu", "Cu", "Cu", "Cu", "Cu", "Cu", "Cu", "Cu", "Cu", "Cu", "Cu", "Cu", "Cu", "Cu", "Cu", "Cu", "Cu", "Cu", "Cu", "Cu", "Cu", "Cu", "Cu", "Cu", "Cu", "Cu", "Cu", "Cu", "Cu", "Cu", "Cu", "Cu", "Cu", "Cu", "Cu", "Cu", "Cu", "Cu", "Cu", "Cu", "Cu", "Cu", "Cu", "Cu", "Cu", "Cu", "Cu", "Cu", "Cu", "Cu", "Cu", "Cu", "Cu", "Cu", "Cu", "Cu"], "cell": [[7.587539, -2.52918, 0.0], [2.52918, 7.587539, 0.0], [0.0, 0.0, 18.470154]], "positions": [[7.263776, 2.40823, 14.938275], [2.28785, 2.348092, 14.938275], [2.276703, 4.948557, 14.722081], [9.853094, 5.019843, 14.938275], [7.412159, -0.097913, 14.929851], [8.620026, 3.666774, 16.667852], [3.520918, 3.70116, 16.667852], [6.051967, 1.130526, 16.64873], [1.012113, 1.154788, 16.731617], [8.616845, 1.175162, 16.667852], [9.852746, 4.953337, -0.018576], [7.308381, -0.102682, -0.025702], [7.330282, 2.407881, -0.018576], [2.288199, 2.414598, -0.018576], [2.276703, 4.948557, 0.000417], [1.012113, 1.154788, 1.71855], [8.583324, 1.15461, 1.747753], [8.599475, 3.700295, 1.747753], [3.54147, 3.667639, 1.747753], [6.025047, 1.148094, 1.806551], [2.257677, 2.215575, 3.56901], [2.276703, 4.948557, 3.772201], [4.681345, 2.513499, 3.570731], [7.429184, 0.014735, 3.570731], [7.13126, 2.438403, 3.56901], [8.146267, 2.11109, 12.790041], [2.58499, 3.230582, 12.790041], [9.555955, 4.137352, 12.790041], [6.525568, 0.195307, 12.784946], [1.012113, 1.154788, 13.008454], [2.276703, 4.948557, 10.988166], [4.322746, 3.437938, 11.060876], [6.320324, 1.944932, 11.066493], [8.353623, 0.373334, 11.060876], [7.818199, 3.929996, 11.060876], [6.591552, 0.157693, 9.280908], [1.012113, 1.154788, 9.269939], [8.085475, 2.16113, 9.257751], [2.53495, 3.16979, 9.257751], [9.605995, 4.198144, 9.257751], [8.346838, 0.363924, 7.474309], [2.76895, 1.383208, 7.494545], [2.276703, 4.948557, 7.496622], [4.332156, 3.431154, 7.474309], [6.298892, 1.92713, 7.494545], [2.57728, 3.160544, 5.765755], [9.563665, 4.20739, 5.765755], [6.520713, 0.17438, 5.733136], [1.012113, 1.154788, 5.531108], [8.076229, 2.1188, 5.765755], [2.199606, -0.121692, 14.929851], [7.346952, 4.87146, 14.929851], [4.805882, -0.109802, 14.709986], [4.793993, 2.496474, 14.929851], [4.877168, 4.959705, 14.938275], [3.565554, 1.136283, 16.64873], [6.046211, -1.355887, 16.64873], [3.5241, 6.192773, 16.667852], [6.070472, 3.683967, 16.731617], [6.088977, 6.237408, 16.64873], [4.798762, 2.392696, -0.025702], [4.810662, 4.960053, -0.018576], [2.303384, -0.116922, -0.025702], [7.342182, 4.975238, -0.025702], [4.805882, -0.109802, -0.009766], [6.070472, 3.683967, 1.71855], [6.115898, 6.21984, 1.806551], [3.547986, 1.109362, 1.806551], [6.063779, -1.328967, 1.806551], [3.557621, 6.213324, 1.747753], [7.4596, 4.854435, 3.570731], [4.805882, -0.109802, 3.77929], [9.883267, 5.152359, 3.56901], [5.009685, 4.929532, 3.56901], [2.182581, -0.23434, 3.570731], [3.086196, -0.414912, 12.784946], [7.640172, 5.758051, 12.784946], [4.500773, 1.609884, 12.784946], [3.994678, 5.256844, 12.790041], [6.070472, 3.683967, 13.008454], [4.805882, -0.109802, 10.989515], [6.860617, -1.624244, 11.066493], [3.787322, 6.9946, 11.060876], [5.820621, 5.423002, 11.066493], [2.751148, 1.404639, 11.066493], [4.05547, 5.206804, 9.257751], [6.070472, 3.683967, 9.269939], [3.020212, -0.377298, 9.280908], [7.602558, 5.692067, 9.280908], [4.538386, 1.675868, 9.280908], [5.842052, 5.440805, 7.494545], [7.808789, 3.936781, 7.474309], [4.805882, -0.109802, 7.547113], [6.842814, -1.602812, 7.494545], [3.794106, 7.00401, 7.474309], [7.619244, 5.762906, 5.733136], [4.5217, 1.605028, 5.733136], [4.064716, 5.249134, 5.765755], [6.070472, 3.683967, 5.531108], [3.091052, -0.393984, 5.733136]]}}, {"cell": "Σ5(100) twist boundary with one Sc", "site": "in place of one Cu, 0.1 Å from site 3, with like sites only 2.49 Å apart, 12 neighbours at 2.57–2.71 Å and the next at 3.44", "energy_from_the_grain_eV": -0.181, "k_mesh": [4, 4, 2], "energy_eV": -658626.242383389, "stress_GPa": [[0.7198, -0.018, 0.3154], [-0.018, 0.7476, -0.0523], [0.3154, -0.0523, -0.8953]], "total_site_moment_bohr_magnetons": 0.0, "start_made_by": "relaxation in the learned potential PET-OMat", "start_angstrom": {"symbols": ["Cu", "Cu", "Cu", "Cu", "Cu", "Cu", "Cu", "Cu", "Cu", "Cu", "Cu", "Cu", "Cu", "Cu", "Cu", "Cu", "Cu", "Cu", "Cu", "Cu", "Cu", "Cu", "Cu", "Cu", "Cu", "Cu", "Cu", "Cu", "Cu", "Cu", "Cu", "Cu", "Cu", "Cu", "Cu", "Cu", "Cu", "Cu", "Cu", "Cu", "Cu", "Cu", "Cu", "Cu", "Cu", "Cu", "Cu", "Cu", "Cu", "Cu", "Cu", "Cu", "Cu", "Cu", "Cu", "Sc", "Cu", "Cu", "Cu", "Cu", "Cu", "Cu", "Cu", "Cu", "Cu", "Cu", "Cu", "Cu", "Cu", "Cu", "Cu", "Cu", "Cu", "Cu", "Cu", "Cu", "Cu", "Cu", "Cu", "Cu", "Cu", "Cu", "Cu", "Cu", "Cu", "Cu", "Cu", "Cu", "Cu", "Cu", "Cu", "Cu", "Cu", "Cu", "Cu", "Cu", "Cu", "Cu", "Cu", "Cu"], "cell": [[7.587539, -2.52918, 0.0], [2.52918, 7.587539, 0.0], [0.0, 0.0, 18.470154]], "positions": [[7.210709, 2.413857, 14.907902], [2.119304, 2.44454, 14.882304], [2.249194, 5.007508, 14.719647], [9.666095, 5.077472, 14.90032], [7.309488, -0.075593, 14.951188], [8.525257, 3.689275, 16.673641], [3.456009, 3.7872, 16.682202], [6.065856, 1.149515, 16.695353], [0.842573, 1.188386, 16.742966], [8.584762, 1.200981, 16.690367], [9.745127, 4.963954, 0.035416], [7.247278, -0.082548, 0.053283], [7.281091, 2.422456, 0.041187], [2.183701, 2.46566, 0.059683], [2.198355, 4.986836, 0.034166], [0.926099, 1.158805, 1.776468], [8.533789, 1.210432, 1.8593], [8.540514, 3.680534, 1.857636], [3.442528, 3.718115, 1.837643], [5.980812, 1.148796, 1.854601], [2.199107, 2.366747, 3.551483], [2.239864, 4.956969, 3.799509], [4.696512, 2.508986, 3.58522], [7.340099, -0.098965, 3.555244], [7.183644, 2.407035, 3.610174], [8.230837, 2.088091, 12.792876], [2.714073, 3.214476, 12.770781], [9.688975, 4.110664, 12.755371], [6.611863, 0.175068, 12.736348], [1.043859, 1.178518, 12.958085], [2.362865, 4.923611, 10.968497], [4.421226, 3.416386, 11.021552], [6.414714, 1.925709, 11.029867], [8.445289, 0.360982, 11.039004], [7.912207, 3.910249, 11.044962], [6.674769, 0.131875, 9.243433], [1.099602, 1.142319, 9.242556], [8.166437, 2.144713, 9.240827], [2.620535, 3.143848, 9.241504], [9.692449, 4.181987, 9.241312], [8.436386, 0.355378, 7.441885], [2.83527, 1.389593, 7.435843], [2.353601, 4.921717, 7.518626], [4.404037, 3.416857, 7.45535], [6.402547, 1.928094, 7.455913], [2.681097, 3.207432, 5.69183], [9.654084, 4.116856, 5.745797], [6.597026, 0.18536, 5.738655], [1.051435, 1.156668, 5.502675], [8.211405, 2.098513, 5.713308], [2.007877, -0.152806, 14.824552], [7.203592, 4.886673, 14.948534], [4.825509, -0.138958, 14.647568], [4.717085, 2.602396, 14.830362], [4.78382, 4.998936, 14.955166], [3.477056, 1.130231, 16.604873], [5.89382, -1.328502, 16.691386], [3.424759, 6.280423, 16.687742], [5.974072, 3.628549, 16.748999], [5.956845, 6.1492, 16.719681], [4.7387, 2.437083, 0.073029], [4.708506, 4.960982, 0.05367], [2.164243, -0.131085, 0.068422], [7.253794, 4.944674, 0.037821], [4.745006, -0.124311, 0.071579], [6.010602, 3.692221, 1.796583], [6.00707, 6.241149, 1.842438], [3.480065, 1.147469, 1.830618], [5.97956, -1.36212, 1.857007], [3.427344, 6.202546, 1.868861], [7.260909, 4.897376, 3.572688], [4.772145, -0.095287, 3.784914], [9.771019, 5.036154, 3.602882], [4.808813, 4.962146, 3.556629], [2.142506, -0.116263, 3.586437], [3.169345, -0.432227, 12.785045], [7.763231, 5.707675, 12.796821], [4.612161, 1.577256, 12.741817], [4.095245, 5.233148, 12.742581], [6.145483, 3.687509, 12.954851], [4.888398, -0.143577, 10.970617], [6.940356, -1.646849, 11.026874], [3.887461, 6.985882, 11.032742], [5.921649, 5.416691, 11.040828], [2.8435, 1.387579, 11.043583], [4.148279, 5.192086, 9.242863], [6.160919, 3.671772, 9.241099], [3.108323, -0.382112, 9.241476], [7.678728, 5.671751, 9.239483], [4.63137, 1.651158, 9.243152], [5.905068, 5.416682, 7.441434], [7.892515, 3.918589, 7.438646], [4.881433, -0.133554, 7.516333], [6.935535, -1.639058, 7.455603], [3.87676, 6.988011, 7.454431], [7.740652, 5.743631, 5.701726], [4.597203, 1.587315, 5.735649], [4.063415, 5.241276, 5.740812], [6.103818, 3.689365, 5.510968], [3.151916, -0.431309, 5.702361]]}, "relaxed_by_dft_angstrom": {"symbols": ["Cu", "Cu", "Cu", "Cu", "Cu", "Cu", "Cu", "Cu", "Cu", "Cu", "Cu", "Cu", "Cu", "Cu", "Cu", "Cu", "Cu", "Cu", "Cu", "Cu", "Cu", "Cu", "Cu", "Cu", "Cu", "Cu", "Cu", "Cu", "Cu", "Cu", "Cu", "Cu", "Cu", "Cu", "Cu", "Cu", "Cu", "Cu", "Cu", "Cu", "Cu", "Cu", "Cu", "Cu", "Cu", "Cu", "Cu", "Cu", "Cu", "Cu", "Cu", "Cu", "Cu", "Cu", "Cu", "Sc", "Cu", "Cu", "Cu", "Cu", "Cu", "Cu", "Cu", "Cu", "Cu", "Cu", "Cu", "Cu", "Cu", "Cu", "Cu", "Cu", "Cu", "Cu", "Cu", "Cu", "Cu", "Cu", "Cu", "Cu", "Cu", "Cu", "Cu", "Cu", "Cu", "Cu", "Cu", "Cu", "Cu", "Cu", "Cu", "Cu", "Cu", "Cu", "Cu", "Cu", "Cu", "Cu", "Cu", "Cu"], "cell": [[7.587539, -2.52918, 0.0], [2.52918, 7.587539, 0.0], [0.0, 0.0, 18.470154]], "positions": [[7.214654, 2.413522, 14.907916], [2.114251, 2.453082, 14.882135], [2.245821, 5.01315, 14.724137], [9.661196, 5.079787, 14.902342], [7.310448, -0.075564, 14.949071], [8.522846, 3.689589, 16.675559], [3.460273, 3.793276, 16.681835], [6.075559, 1.14834, 16.696789], [0.834197, 1.189752, 16.748965], [8.589491, 1.198423, 16.693595], [9.742929, 4.963303, 0.03583], [7.247873, -0.079282, 0.05685], [7.283662, 2.421179, 0.042149], [2.186173, 2.469835, 0.064773], [2.199837, 4.987933, 0.034628], [0.92743, 1.159685, 1.774273], [8.536433, 1.210274, 1.861084], [8.539371, 3.680688, 1.858224], [3.446009, 3.718258, 1.839648], [5.983256, 1.151053, 1.857112], [2.202813, 2.366585, 3.553201], [2.236918, 4.954685, 3.800662], [4.70029, 2.508132, 3.588083], [7.342349, -0.098206, 3.556447], [7.188411, 2.409563, 3.610167], [8.231938, 2.090604, 12.788832], [2.720257, 3.21454, 12.773427], [9.687424, 4.115521, 12.755282], [6.611401, 0.174782, 12.734919], [1.048578, 1.180647, 12.95772], [2.362629, 4.923428, 10.963417], [4.420892, 3.420153, 11.01734], [6.41223, 1.924083, 11.025038], [8.446181, 0.362014, 11.039044], [7.913469, 3.908194, 11.039647], [6.675566, 0.132328, 9.240334], [1.099394, 1.143809, 9.241767], [8.163988, 2.141686, 9.240232], [2.620605, 3.142441, 9.240685], [9.690912, 4.183512, 9.24138], [8.436229, 0.35488, 7.43974], [2.833849, 1.388275, 7.435179], [2.351116, 4.922273, 7.521978], [4.402242, 3.417115, 7.456388], [6.399072, 1.927454, 7.458052], [2.677835, 3.207241, 5.693422], [9.652004, 4.117189, 5.744525], [6.596171, 0.184877, 5.738359], [1.051068, 1.15407, 5.499734], [8.207084, 2.099238, 5.716663], [1.995457, -0.157274, 14.817693], [7.201851, 4.884758, 14.947615], [4.830824, -0.146217, 14.636746], [4.722292, 2.604077, 14.822716], [4.783313, 4.998607, 14.948831], [3.478021, 1.123547, 16.605959], [5.887255, -1.323906, 16.693054], [3.428175, 6.284698, 16.689491], [5.971608, 3.622304, 16.751723], [5.954851, 6.134675, 16.723425], [4.743129, 2.436684, 0.078768], [4.708007, 4.960753, 0.057161], [2.161968, -0.136385, 0.075839], [7.255452, 4.943118, 0.038724], [4.747907, -0.129136, 0.079513], [6.012637, 3.692892, 1.798201], [6.010069, 6.236597, 1.842595], [3.480921, 1.147532, 1.832706], [5.984278, -1.362879, 1.858864], [3.425955, 6.201499, 1.872097], [7.265305, 4.899362, 3.575192], [4.771964, -0.096321, 3.783862], [9.776173, 5.034216, 3.602114], [4.81017, 4.963217, 3.560061], [2.147996, -0.115103, 3.582524], [3.165408, -0.426201, 12.782124], [7.758075, 5.705966, 12.79166], [4.614255, 1.577745, 12.737307], [4.091216, 5.239793, 12.739385], [6.145705, 3.684712, 12.947157], [4.889039, -0.144539, 10.965166], [6.940133, -1.643751, 11.02545], [3.883962, 6.987151, 11.027687], [5.919927, 5.419749, 11.038284], [2.844163, 1.388162, 11.042738], [4.148472, 5.194472, 9.238964], [6.160627, 3.672823, 9.239923], [3.106298, -0.382276, 9.241078], [7.679756, 5.669484, 9.238931], [4.62787, 1.651831, 9.242616], [5.90558, 5.41799, 7.44256], [7.893747, 3.916259, 7.440722], [4.879952, -0.133996, 7.51884], [6.935092, -1.639173, 7.456099], [3.874372, 6.988218, 7.453772], [7.737903, 5.742784, 5.705907], [4.594903, 1.586568, 5.736816], [4.061512, 5.239753, 5.743243], [6.105412, 3.688341, 5.51538], [3.148255, -0.431096, 5.702138]]}}], "run_times": ["r²SCAN equation of state in the DFT code (1 atoms): 16 s on 16 vCPUs (Intel Xeon).", "vibrations with the learned potential PET-OMat (108 atoms): 66 s on 16 vCPUs (Intel Xeon).", "search for sites, and vibrations, with the learned potential PET-OMat, 4 runs (88 to 108 atoms): 82 to 240 s each on 16 vCPUs (AMD EPYC, Intel Xeon).", "r²SCAN relaxation, 13 runs (88 to 108 atoms): 35 to 786 s each on 16 vCPUs (AMD EPYC, Intel Xeon).", "search for the boundary's structure with the learned potential PET-OMat, 3 runs (88 to 100 atoms): 44 to 54 s each on 16 vCPUs (Intel Xeon)."]}